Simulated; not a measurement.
{"material": "Si in Cu at 800 K", "family": "solutes at the grain boundaries of a chip's metals", "design": {"metal": "Cu", "solute": "Si", "kelvin": 800}, "subject": "A solute's segregation to high-angle grain boundaries of a metal", "method": "The DFT code: r²SCAN with PAW at 420 eV and Gaussian smearing of 0.2 eV, extrapolated to none, with spin where the host is Ni, and a starting spin on solutes that may keep one. One solute lies in a cube of 108 atoms, or at one of three high-angle boundaries in a periodic bicrystal of 88 to 100. The learned potential PET-OMat (or PET-MAD, for O and F in Ni) picks up to four sites at each, and DFT relaxes them. The boundaries' widths, the harmonic vibrations and the thermal expansion come from such a potential. White and Coghlan's isotherm combines the sites. Each energy is corrected, from DFT's stress, for the strain that the cell would release if the grain could swell or the boundary widen. The boundary's stiffness is the potential's.", "check_against_measurements": {"summary": "Fourteen pairs, eleven in Cu or Ni and one each in Al, Pt and Nb, were compared with tracer diffusion, Auger spectra, microanalysis and boundary energies (among them Divinski and co-workers' on Ag, Bi, Ge and Ni in Cu), whose methods can differ by 0.3 eV, and by 0.9 for Fe in Cu. The change between two solutes, which was tested only in Cu and Ni, was 0.28 eV off, against 0.46 for predicting no change (in Cu alone, 0.27 against 0.34), with 17 of 18 large changes in the right direction, and our values were on average 0.2 eV too strong, and up to 0.5, or 0.7 for Co in Nb, a metal that isn't offered because one of our boundaries in it is unsound. The measured values were about 0.6 of ours, so the error grows with the strength, and none stronger than −1.1 eV was checked outside Fe. In Fe, which isn't offered, ten pairs did worse than predicting no change (0.55 against 0.35). Six more pairs, whose measurements are probably only bounds, came out 0.2 to 0.7 eV stronger than those, and nothing checks a solute in Ag, the deepest site or the added volume. The clean boundaries' energies, which the reports print, failed a check against hot metals (0.92 J/m² in Cu, against 0.63).", "properties": {"free energy of segregation to the boundaries": {"bar": "missed, with an error in a change of 0.28 eV on the fourteen pairs that we picked after seeing the measurements and before calculating, which is just at the bar and beats the 0.46 of predicting no change, and of 0.47 eV, with 12 of 18 large changes in the right direction, under the rules as first written, where predicting no change gives 0.39", "least_change_taken_as_resolved": "0.55 eV"}}, "failed": {"a clean boundary's energy": "an error in a change of 0.60 in the logarithm, against a bar of 0.30 and 0.50 for predicting no change"}}, "limits": "Three ordered boundaries stand for a polycrystal's. The sites fill independently, so solutes neither attract nor repel one another, beyond their own images 7 to 10 Å away. Whether the solute would dissolve or precipitate isn't tested. A site is set aside if the boundary rebuilds around it and stays so without the solute. In the small cell one grain can slide about 1 Å towards a solute. Such sites are kept, and their number is rough. A solute with no preference comes out near −0.05 eV, since the sites that are counted can make several monolayers. A solute with spin starts from one state in each cell, and no lower one is sought. In test cells of non-magnetic metals, of which only Cu's had a grain boundary, other starts lowered none by more than 0.13 eV, except Co in Au (0.7 eV).", "values": [{"property": "volume that one dissolved atom adds", "value": 0.768, "unit": "Å³"}, {"property": "free energy of segregation to the boundaries", "value": -0.407, "unit": "eV"}, {"property": "segregation energy at the deepest site that was calculated", "value": -0.515, "unit": "eV"}], "free_energy_of_segregation_eV_by_kelvin": {"400": -0.432, "500": -0.423, "600": -0.415, "700": -0.41, "800": -0.407, "900": -0.407}, "report": "Cu is fcc here, with a = 3.577 Å and a bulk modulus of 163 GPa.\nIn the grain, Si (in place of one Cu, 12 neighbours at 2.52 Å and the next at 3.60) changes the volume by +0.77 Å³, or +7% of one Cu atom's. The learned potential PET-OMat relaxed that cell, and r²SCAN's forces on it were too small to ask for a further step.\nThe energy to move one Si from the grain to each site, without vibrations, so that a negative one attracts it. The learned potential PET-OMat picked and first relaxed these sites, and r²SCAN in the DFT code relaxed them further wherever its forces asked for that. A site's number names a place in that clean boundary, and is the same for every solute in this metal. Its count can take in other sites that are nearly alike.\n  Σ5(210) tilt, clean 1.04 J/m² at 0 K:\n    -0.52 eV, counted as 14.0 sites/nm² (in place of one Cu, 0.2 Å from site 1, with like sites only 2.27 Å apart, 9 neighbours at 2.24–2.53 Å and the next at 2.98)\n    -0.43 eV, counted as 7.0 sites/nm² (interstitial, 11 neighbours at 2.24–3.00 Å and the next at 3.56)\n    -0.25 eV, counted as 7.0 sites/nm² (interstitial, 11 neighbours at 2.31–2.86 Å and the next at 3.35)\n    Sites set aside, since the metal stayed rebuilt in the potential once the solute was gone: 1.\n  Σ9(221) tilt, clean 0.86 J/m² at 0 K:\n    -0.24 eV, counted as 10.4 sites/nm² (in place of one Cu, 0.1 Å from site 1, with like sites only 2.53 Å apart, 10 neighbours at 2.33–2.54 Å and the next at 3.50)\n    -0.11 eV, counted as 10.4 sites/nm² (in place of one Cu, 0.1 Å from site 7, with like sites only 2.47 Å apart, 11 neighbours at 2.43–2.55 Å and the next at 3.48)\n    -0.10 eV, counted as 5.2 sites/nm² (in place of one Cu, 0.1 Å from site 5, with like sites only 2.53 Å apart, 11 neighbours at 2.46–2.54 Å and the next at 3.23)\n    Sites set aside, since the metal stayed rebuilt in the potential once the solute was gone: 1.\n  Σ5(100) twist, clean 0.87 J/m² at 0 K:\n    -0.21 eV, counted as 25.0 sites/nm² (in place of one Cu, 0.1 Å from site 1, with like sites only 2.35 Å apart, 10 neighbours at 2.31–2.69 Å and the next at 3.39)\n    -0.08 eV, counted as 31.3 sites/nm² (in place of one Cu, 0.0 Å from site 3, with like sites only 2.49 Å apart, 12 neighbours at 2.44–2.64 Å and the next at 3.55)\n    +0.03 eV, counted as 12.5 sites/nm² (interstitial, with the grains slid, 9 neighbours at 2.24–2.44 Å and the next at 3.17)\nTo the three boundaries together, at 800 K and a quarter of a monolayer, the free energy of segregation is -0.41 eV. It would be -0.39 without the vibrations and thermal expansion, which are the learned potential's, on the structures that it relaxed.\nThe isotherm gives every solute a lone atom's energy, even on neighbouring sites. If only every second one could fill where like sites are marked as close, and no site but those listed, the free energy would be -0.36 eV.", "cells": [{"cell": "clean grain", "dft_version": "0.2.0", "k_mesh": [6, 6, 6], "energy_eV": -716173.368090774, "stress_GPa": [[-0.0239, 0.0, -0.0], [0.0, -0.0239, -0.0], [-0.0, -0.0, -0.0239]], "total_site_moment_bohr_magnetons": 0.0, "start_made_by": "the ideal lattice", "start_angstrom": {"symbols": ["Cu", "Cu", "Cu", "Cu", "Cu", "Cu", "Cu", "Cu", "Cu", "Cu", "Cu", "Cu", "Cu", "Cu", "Cu", "Cu", "Cu", "Cu", "Cu", "Cu", "Cu", "Cu", "Cu", "Cu", "Cu", "Cu", "Cu", "Cu", "Cu", "Cu", "Cu", "Cu", "Cu", "Cu", "Cu", "Cu", "Cu", "Cu", "Cu", "Cu", "Cu", "Cu", "Cu", "Cu", "Cu", "Cu", "Cu", "Cu", "Cu", "Cu", "Cu", "Cu", "Cu", "Cu", "Cu", "Cu", "Cu", "Cu", "Cu", "Cu", "Cu", "Cu", "Cu", "Cu", "Cu", "Cu", "Cu", "Cu", "Cu", "Cu", "Cu", "Cu", "Cu", "Cu", "Cu", "Cu", "Cu", "Cu", "Cu", "Cu", "Cu", "Cu", "Cu", "Cu", "Cu", "Cu", "Cu", "Cu", "Cu", "Cu", "Cu", "Cu", "Cu", "Cu", "Cu", "Cu", "Cu", "Cu", "Cu", "Cu", "Cu", "Cu", "Cu", "Cu", "Cu", "Cu", "Cu", "Cu"], "cell": [[10.7304, 0.0, 0.0], [0.0, 10.7304, 0.0], [0.0, 0.0, 10.7304]], "positions": [[0.0, 0.0, 0.0], [0.0, 1.7884, 1.7884], [1.7884, 0.0, 1.7884], [1.7884, 1.7884, 0.0], [0.0, 0.0, 3.5768], [0.0, 1.7884, 5.3652], [1.7884, 0.0, 5.3652], [1.7884, 1.7884, 3.5768], [0.0, 0.0, 7.1536], [0.0, 1.7884, 8.942], [1.7884, 0.0, 8.942], [1.7884, 1.7884, 7.1536], [0.0, 3.5768, 0.0], [0.0, 5.3652, 1.7884], [1.7884, 3.5768, 1.7884], [1.7884, 5.3652, 0.0], [0.0, 3.5768, 3.5768], [0.0, 5.3652, 5.3652], [1.7884, 3.5768, 5.3652], [1.7884, 5.3652, 3.5768], [0.0, 3.5768, 7.1536], [0.0, 5.3652, 8.942], [1.7884, 3.5768, 8.942], [1.7884, 5.3652, 7.1536], [0.0, 7.1536, 0.0], [0.0, 8.942, 1.7884], [1.7884, 7.1536, 1.7884], [1.7884, 8.942, 0.0], [0.0, 7.1536, 3.5768], [0.0, 8.942, 5.3652], [1.7884, 7.1536, 5.3652], [1.7884, 8.942, 3.5768], [0.0, 7.1536, 7.1536], [0.0, 8.942, 8.942], [1.7884, 7.1536, 8.942], [1.7884, 8.942, 7.1536], [3.5768, 0.0, 0.0], [3.5768, 1.7884, 1.7884], [5.3652, 0.0, 1.7884], [5.3652, 1.7884, 0.0], [3.5768, 0.0, 3.5768], [3.5768, 1.7884, 5.3652], [5.3652, 0.0, 5.3652], [5.3652, 1.7884, 3.5768], [3.5768, 0.0, 7.1536], [3.5768, 1.7884, 8.942], [5.3652, 0.0, 8.942], [5.3652, 1.7884, 7.1536], [3.5768, 3.5768, 0.0], [3.5768, 5.3652, 1.7884], [5.3652, 3.5768, 1.7884], [5.3652, 5.3652, 0.0], [3.5768, 3.5768, 3.5768], [3.5768, 5.3652, 5.3652], [5.3652, 3.5768, 5.3652], [5.3652, 5.3652, 3.5768], [3.5768, 3.5768, 7.1536], [3.5768, 5.3652, 8.942], [5.3652, 3.5768, 8.942], [5.3652, 5.3652, 7.1536], [3.5768, 7.1536, 0.0], [3.5768, 8.942, 1.7884], [5.3652, 7.1536, 1.7884], [5.3652, 8.942, 0.0], [3.5768, 7.1536, 3.5768], [3.5768, 8.942, 5.3652], [5.3652, 7.1536, 5.3652], [5.3652, 8.942, 3.5768], [3.5768, 7.1536, 7.1536], [3.5768, 8.942, 8.942], [5.3652, 7.1536, 8.942], [5.3652, 8.942, 7.1536], [7.1536, 0.0, 0.0], [7.1536, 1.7884, 1.7884], [8.942, 0.0, 1.7884], [8.942, 1.7884, 0.0], [7.1536, 0.0, 3.5768], [7.1536, 1.7884, 5.3652], [8.942, 0.0, 5.3652], [8.942, 1.7884, 3.5768], [7.1536, 0.0, 7.1536], [7.1536, 1.7884, 8.942], [8.942, 0.0, 8.942], [8.942, 1.7884, 7.1536], [7.1536, 3.5768, 0.0], [7.1536, 5.3652, 1.7884], [8.942, 3.5768, 1.7884], [8.942, 5.3652, 0.0], [7.1536, 3.5768, 3.5768], [7.1536, 5.3652, 5.3652], [8.942, 3.5768, 5.3652], [8.942, 5.3652, 3.5768], [7.1536, 3.5768, 7.1536], [7.1536, 5.3652, 8.942], [8.942, 3.5768, 8.942], [8.942, 5.3652, 7.1536], [7.1536, 7.1536, 0.0], [7.1536, 8.942, 1.7884], [8.942, 7.1536, 1.7884], [8.942, 8.942, 0.0], [7.1536, 7.1536, 3.5768], [7.1536, 8.942, 5.3652], [8.942, 7.1536, 5.3652], [8.942, 8.942, 3.5768], [7.1536, 7.1536, 7.1536], [7.1536, 8.942, 8.942], [8.942, 7.1536, 8.942], [8.942, 8.942, 7.1536]]}, "relaxed_by_dft_angstrom": {"symbols": ["Cu", "Cu", "Cu", "Cu", "Cu", "Cu", "Cu", "Cu", "Cu", "Cu", "Cu", "Cu", "Cu", "Cu", "Cu", "Cu", "Cu", "Cu", "Cu", "Cu", "Cu", "Cu", "Cu", "Cu", "Cu", "Cu", "Cu", "Cu", "Cu", "Cu", "Cu", "Cu", "Cu", "Cu", "Cu", "Cu", "Cu", "Cu", "Cu", "Cu", "Cu", "Cu", "Cu", "Cu", "Cu", "Cu", "Cu", "Cu", "Cu", "Cu", "Cu", "Cu", "Cu", "Cu", "Cu", "Cu", "Cu", "Cu", "Cu", "Cu", "Cu", "Cu", "Cu", "Cu", "Cu", "Cu", "Cu", "Cu", "Cu", "Cu", "Cu", "Cu", "Cu", "Cu", "Cu", "Cu", "Cu", "Cu", "Cu", "Cu", "Cu", "Cu", "Cu", "Cu", "Cu", "Cu", "Cu", "Cu", "Cu", "Cu", "Cu", "Cu", "Cu", "Cu", "Cu", "Cu", "Cu", "Cu", "Cu", "Cu", "Cu", "Cu", "Cu", "Cu", "Cu", "Cu", "Cu", "Cu"], "cell": [[10.7304, 0.0, 0.0], [0.0, 10.7304, 0.0], [0.0, 0.0, 10.7304]], "positions": [[-0.0, -0.0, -0.0], [-0.0, 1.7884, 1.7884], [1.7884, -0.0, 1.7884], [1.7884, 1.7884, -0.0], [-0.0, -0.0, 3.5768], [-0.0, 1.7884, 5.3652], [1.7884, -0.0, 5.3652], [1.7884, 1.7884, 3.5768], [-0.0, -0.0, 7.1536], [-0.0, 1.7884, 8.942], [1.7884, -0.0, 8.942], [1.7884, 1.7884, 7.1536], [-0.0, 3.5768, -0.0], [-0.0, 5.3652, 1.7884], [1.7884, 3.5768, 1.7884], [1.7884, 5.3652, -0.0], [-0.0, 3.5768, 3.5768], [-0.0, 5.3652, 5.3652], [1.7884, 3.5768, 5.3652], [1.7884, 5.3652, 3.5768], [-0.0, 3.5768, 7.1536], [-0.0, 5.3652, 8.942], [1.7884, 3.5768, 8.942], [1.7884, 5.3652, 7.1536], [-0.0, 7.1536, -0.0], [-0.0, 8.942, 1.7884], [1.7884, 7.1536, 1.7884], [1.7884, 8.942, -0.0], [-0.0, 7.1536, 3.5768], [-0.0, 8.942, 5.3652], [1.7884, 7.1536, 5.3652], [1.7884, 8.942, 3.5768], [-0.0, 7.1536, 7.1536], [-0.0, 8.942, 8.942], [1.7884, 7.1536, 8.942], [1.7884, 8.942, 7.1536], [3.5768, -0.0, -0.0], [3.5768, 1.7884, 1.7884], [5.3652, -0.0, 1.7884], [5.3652, 1.7884, -0.0], [3.5768, -0.0, 3.5768], [3.5768, 1.7884, 5.3652], [5.3652, -0.0, 5.3652], [5.3652, 1.7884, 3.5768], [3.5768, -0.0, 7.1536], [3.5768, 1.7884, 8.942], [5.3652, -0.0, 8.942], [5.3652, 1.7884, 7.1536], [3.5768, 3.5768, -0.0], [3.5768, 5.3652, 1.7884], [5.3652, 3.5768, 1.7884], [5.3652, 5.3652, -0.0], [3.5768, 3.5768, 3.5768], [3.5768, 5.3652, 5.3652], [5.3652, 3.5768, 5.3652], [5.3652, 5.3652, 3.5768], [3.5768, 3.5768, 7.1536], [3.5768, 5.3652, 8.942], [5.3652, 3.5768, 8.942], [5.3652, 5.3652, 7.1536], [3.5768, 7.1536, -0.0], [3.5768, 8.942, 1.7884], [5.3652, 7.1536, 1.7884], [5.3652, 8.942, -0.0], [3.5768, 7.1536, 3.5768], [3.5768, 8.942, 5.3652], [5.3652, 7.1536, 5.3652], [5.3652, 8.942, 3.5768], [3.5768, 7.1536, 7.1536], [3.5768, 8.942, 8.942], [5.3652, 7.1536, 8.942], [5.3652, 8.942, 7.1536], [7.1536, -0.0, -0.0], [7.1536, 1.7884, 1.7884], [8.942, -0.0, 1.7884], [8.942, 1.7884, -0.0], [7.1536, -0.0, 3.5768], [7.1536, 1.7884, 5.3652], [8.942, -0.0, 5.3652], [8.942, 1.7884, 3.5768], [7.1536, -0.0, 7.1536], [7.1536, 1.7884, 8.942], [8.942, -0.0, 8.942], [8.942, 1.7884, 7.1536], [7.1536, 3.5768, -0.0], [7.1536, 5.3652, 1.7884], [8.942, 3.5768, 1.7884], [8.942, 5.3652, -0.0], [7.1536, 3.5768, 3.5768], [7.1536, 5.3652, 5.3652], [8.942, 3.5768, 5.3652], [8.942, 5.3652, 3.5768], [7.1536, 3.5768, 7.1536], [7.1536, 5.3652, 8.942], [8.942, 3.5768, 8.942], [8.942, 5.3652, 7.1536], [7.1536, 7.1536, -0.0], [7.1536, 8.942, 1.7884], [8.942, 7.1536, 1.7884], [8.942, 8.942, -0.0], [7.1536, 7.1536, 3.5768], [7.1536, 8.942, 5.3652], [8.942, 7.1536, 5.3652], [8.942, 8.942, 3.5768], [7.1536, 7.1536, 7.1536], [7.1536, 8.942, 8.942], [8.942, 7.1536, 8.942], [8.942, 8.942, 7.1536]]}}, {"cell": "grain with one Si", "site": "in place of one Cu, 12 neighbours at 2.52 Å and the next at 3.60", "energy_from_the_grain_eV": 0.0, "k_mesh": [6, 6, 6], "energy_eV": -710181.4897384902, "stress_GPa": [[-0.1254, 0.0, -0.0], [0.0, -0.1254, -0.0], [-0.0, -0.0, -0.1254]], "total_site_moment_bohr_magnetons": 0.0, "start_made_by": "relaxation in the learned potential PET-OMat", "start_angstrom": {"symbols": ["Si", "Cu", "Cu", "Cu", "Cu", "Cu", "Cu", "Cu", "Cu", "Cu", "Cu", "Cu", "Cu", "Cu", "Cu", "Cu", "Cu", "Cu", "Cu", "Cu", "Cu", "Cu", "Cu", "Cu", "Cu", "Cu", "Cu", "Cu", "Cu", "Cu", "Cu", "Cu", "Cu", "Cu", "Cu", "Cu", "Cu", "Cu", "Cu", "Cu", "Cu", "Cu", "Cu", "Cu", "Cu", "Cu", "Cu", "Cu", "Cu", "Cu", "Cu", "Cu", "Cu", "Cu", "Cu", "Cu", "Cu", "Cu", "Cu", "Cu", "Cu", "Cu", "Cu", "Cu", "Cu", "Cu", "Cu", "Cu", "Cu", "Cu", "Cu", "Cu", "Cu", "Cu", "Cu", "Cu", "Cu", "Cu", "Cu", "Cu", "Cu", "Cu", "Cu", "Cu", "Cu", "Cu", "Cu", "Cu", "Cu", "Cu", "Cu", "Cu", "Cu", "Cu", "Cu", "Cu", "Cu", "Cu", "Cu", "Cu", "Cu", "Cu", "Cu", "Cu", "Cu", "Cu", "Cu", "Cu"], "cell": [[10.7304, 0.0, 0.0], [0.0, 10.7304, 0.0], [0.0, 0.0, 10.7304]], "positions": [[0.001142, 0.002503, 0.005775], [0.001142, 1.784779, 1.788051], [1.783418, 0.002503, 1.788051], [1.783418, 1.784779, 0.005775], [0.001142, 0.002503, 3.603263], [0.001142, 1.796182, 5.370975], [1.794821, 0.002503, 5.370975], [1.790232, 1.791594, 3.582927], [0.001142, 0.002503, 7.138687], [0.001142, 1.784779, 8.953899], [1.783418, 0.002503, 8.953899], [1.790232, 1.791594, 7.159023], [0.001142, 3.599991, 0.005775], [0.001142, 5.367703, 1.799454], [1.790232, 3.579655, 1.794866], [1.794821, 5.367703, 0.005775], [0.001142, 3.576485, 3.579757], [0.001142, 5.367703, 5.370975], [1.789879, 3.580282, 5.370975], [1.789879, 5.367703, 3.583554], [0.001142, 3.576485, 7.162193], [0.001142, 5.367703, 8.942496], [1.790232, 3.579655, 8.947084], [1.789879, 5.367703, 7.158397], [0.001142, 7.135415, 0.005775], [0.001142, 8.950627, 1.788051], [1.790232, 7.155751, 1.794866], [1.783418, 8.950627, 0.005775], [0.001142, 7.158921, 3.579757], [0.001142, 8.939224, 5.370975], [1.789879, 7.155125, 5.370975], [1.790232, 8.943812, 3.582927], [0.001142, 7.158921, 7.162193], [0.001142, 8.950627, 8.953899], [1.790232, 7.155751, 8.947084], [1.790232, 8.943812, 7.159023], [3.59863, 0.002503, 0.005775], [3.578293, 1.791594, 1.794866], [5.366342, 0.002503, 1.799454], [5.366342, 1.796182, 0.005775], [3.575123, 0.002503, 3.579757], [3.57892, 1.791241, 5.370975], [5.366342, 0.002503, 5.370975], [5.366342, 1.791241, 3.583554], [3.575123, 0.002503, 7.162193], [3.578293, 1.791594, 8.947084], [5.366342, 0.002503, 8.942496], [5.366342, 1.791241, 7.158397], [3.575123, 3.576485, 0.005775], [3.57892, 5.367703, 1.794513], [5.366342, 3.580282, 1.794513], [5.366342, 5.367703, 0.005775], [3.578899, 3.580261, 3.583533], [3.578321, 5.367703, 5.370975], [5.366342, 3.579683, 5.370975], [5.366342, 5.367703, 3.582955], [3.578899, 3.580261, 7.158418], [3.57892, 5.367703, 8.947437], [5.366342, 3.580282, 8.947437], [5.366342, 5.367703, 7.158995], [3.575123, 7.158921, 0.005775], [3.578293, 8.943812, 1.794866], [5.366342, 7.155125, 1.794513], [5.366342, 8.939224, 0.005775], [3.578899, 7.155146, 3.583533], [3.57892, 8.944166, 5.370975], [5.366342, 7.155723, 5.370975], [5.366342, 8.944166, 3.583554], [3.578899, 7.155146, 7.158418], [3.578293, 8.943812, 8.947084], [5.366342, 7.155125, 8.947437], [5.366342, 8.944166, 7.158397], [7.134053, 0.002503, 0.005775], [7.15439, 1.791594, 1.794866], [8.949265, 0.002503, 1.788051], [8.949265, 1.784779, 0.005775], [7.15756, 0.002503, 3.579757], [7.153763, 1.791241, 5.370975], [8.937863, 0.002503, 5.370975], [8.942451, 1.791594, 3.582927], [7.15756, 0.002503, 7.162193], [7.15439, 1.791594, 8.947084], [8.949265, 0.002503, 8.953899], [8.942451, 1.791594, 7.159023], [7.15756, 3.576485, 0.005775], [7.153763, 5.367703, 1.794513], [8.942451, 3.579655, 1.794866], [8.937863, 5.367703, 0.005775], [7.153784, 3.580261, 3.583533], [7.154362, 5.367703, 5.370975], [8.942804, 3.580282, 5.370975], [8.942804, 5.367703, 3.583554], [7.153784, 3.580261, 7.158418], [7.153763, 5.367703, 8.947437], [8.942451, 3.579655, 8.947084], [8.942804, 5.367703, 7.158397], [7.15756, 7.158921, 0.005775], [7.15439, 8.943812, 1.794866], [8.942451, 7.155751, 1.794866], [8.949265, 8.950627, 0.005775], [7.153784, 7.155146, 3.583533], [7.153763, 8.944166, 5.370975], [8.942804, 7.155125, 5.370975], [8.942451, 8.943812, 3.582927], [7.153784, 7.155146, 7.158418], [7.15439, 8.943812, 8.947084], [8.942451, 7.155751, 8.947084], [8.942451, 8.943812, 7.159023]]}, "relaxed_by_dft_angstrom": {"symbols": ["Si", "Cu", "Cu", "Cu", "Cu", "Cu", "Cu", "Cu", "Cu", "Cu", "Cu", "Cu", "Cu", "Cu", "Cu", "Cu", "Cu", "Cu", "Cu", "Cu", "Cu", "Cu", "Cu", "Cu", "Cu", "Cu", "Cu", "Cu", "Cu", "Cu", "Cu", "Cu", "Cu", "Cu", "Cu", "Cu", "Cu", "Cu", "Cu", "Cu", "Cu", "Cu", "Cu", "Cu", "Cu", "Cu", "Cu", "Cu", "Cu", "Cu", "Cu", "Cu", "Cu", "Cu", "Cu", "Cu", "Cu", "Cu", "Cu", "Cu", "Cu", "Cu", "Cu", "Cu", "Cu", "Cu", "Cu", "Cu", "Cu", "Cu", "Cu", "Cu", "Cu", "Cu", "Cu", "Cu", "Cu", "Cu", "Cu", "Cu", "Cu", "Cu", "Cu", "Cu", "Cu", "Cu", "Cu", "Cu", "Cu", "Cu", "Cu", "Cu", "Cu", "Cu", "Cu", "Cu", "Cu", "Cu", "Cu", "Cu", "Cu", "Cu", "Cu", "Cu", "Cu", "Cu", "Cu", "Cu"], "cell": [[10.7304, 0.0, 0.0], [0.0, 10.7304, 0.0], [0.0, 0.0, 10.7304]], "positions": [[0.001142, 0.002503, 0.005775], [0.001142, 1.784779, 1.788051], [1.783418, 0.002503, 1.788051], [1.783418, 1.784779, 0.005775], [0.001142, 0.002503, 3.603263], [0.001142, 1.796182, 5.370975], [1.794821, 0.002503, 5.370975], [1.790233, 1.791594, 3.582927], [0.001142, 0.002503, 7.138687], [0.001142, 1.784779, 8.953899], [1.783418, 0.002503, 8.953899], [1.790233, 1.791594, 7.159023], [0.001142, 3.599991, 0.005775], [0.001142, 5.367703, 1.799454], [1.790233, 3.579655, 1.794866], [1.794821, 5.367703, 0.005775], [0.001142, 3.576485, 3.579757], [0.001142, 5.367703, 5.370975], [1.789879, 3.580282, 5.370975], [1.789879, 5.367703, 3.583554], [0.001142, 3.576485, 7.162193], [0.001142, 5.367703, 8.942496], [1.790233, 3.579655, 8.947084], [1.789879, 5.367703, 7.158397], [0.001142, 7.135415, 0.005775], [0.001142, 8.950627, 1.788051], [1.790233, 7.155751, 1.794866], [1.783418, 8.950627, 0.005775], [0.001142, 7.158921, 3.579757], [0.001142, 8.939224, 5.370975], [1.789879, 7.155125, 5.370975], [1.790233, 8.943812, 3.582927], [0.001142, 7.158921, 7.162193], [0.001142, 8.950627, 8.953899], [1.790233, 7.155751, 8.947084], [1.790233, 8.943812, 7.159023], [3.59863, 0.002503, 0.005775], [3.578294, 1.791594, 1.794866], [5.366342, 0.002503, 1.799454], [5.366342, 1.796182, 0.005775], [3.575124, 0.002503, 3.579757], [3.57892, 1.791241, 5.370975], [5.366342, 0.002503, 5.370975], [5.366342, 1.791241, 3.583554], [3.575124, 0.002503, 7.162193], [3.578294, 1.791594, 8.947084], [5.366342, 0.002503, 8.942496], [5.366342, 1.791241, 7.158397], [3.575124, 3.576485, 0.005775], [3.57892, 5.367703, 1.794513], [5.366342, 3.580282, 1.794513], [5.366342, 5.367703, 0.005775], [3.578899, 3.580261, 3.583533], [3.578322, 5.367703, 5.370975], [5.366342, 3.579683, 5.370975], [5.366342, 5.367703, 3.582955], [3.578899, 3.580261, 7.158418], [3.57892, 5.367703, 8.947437], [5.366342, 3.580282, 8.947437], [5.366342, 5.367703, 7.158995], [3.575124, 7.158921, 0.005775], [3.578294, 8.943812, 1.794866], [5.366342, 7.155125, 1.794513], [5.366342, 8.939224, 0.005775], [3.578899, 7.155146, 3.583533], [3.57892, 8.944165, 5.370975], [5.366342, 7.155723, 5.370975], [5.366342, 8.944165, 3.583554], [3.578899, 7.155146, 7.158418], [3.578294, 8.943812, 8.947084], [5.366342, 7.155125, 8.947437], [5.366342, 8.944165, 7.158397], [7.134054, 0.002503, 0.005775], [7.15439, 1.791594, 1.794866], [8.949266, 0.002503, 1.788051], [8.949266, 1.784779, 0.005775], [7.15756, 0.002503, 3.579757], [7.153763, 1.791241, 5.370975], [8.937863, 0.002503, 5.370975], [8.942451, 1.791594, 3.582927], [7.15756, 0.002503, 7.162193], [7.15439, 1.791594, 8.947084], [8.949266, 0.002503, 8.953899], [8.942451, 1.791594, 7.159023], [7.15756, 3.576485, 0.005775], [7.153763, 5.367703, 1.794513], [8.942451, 3.579655, 1.794866], [8.937863, 5.367703, 0.005775], [7.153784, 3.580261, 3.583533], [7.154362, 5.367703, 5.370975], [8.942804, 3.580282, 5.370975], [8.942804, 5.367703, 3.583554], [7.153784, 3.580261, 7.158418], [7.153763, 5.367703, 8.947437], [8.942451, 3.579655, 8.947084], [8.942804, 5.367703, 7.158397], [7.15756, 7.158921, 0.005775], [7.15439, 8.943812, 1.794866], [8.942451, 7.155751, 1.794866], [8.949266, 8.950627, 0.005775], [7.153784, 7.155146, 3.583533], [7.153763, 8.944165, 5.370975], [8.942804, 7.155125, 5.370975], [8.942451, 8.943812, 3.582927], [7.153784, 7.155146, 7.158418], [7.15439, 8.943812, 8.947084], [8.942451, 7.155751, 8.947084], [8.942451, 8.943812, 7.159023]]}}, {"cell": "clean Σ5(210) tilt boundary", "dft_version": "0.2.0", "k_mesh": [5, 4, 2], "energy_eV": -583541.2245810655, "stress_GPa": [[1.6863, 0.0022, -0.0422], [0.0022, 2.2322, -0.0148], [-0.0422, -0.0148, 0.4077]], "total_site_moment_bohr_magnetons": 0.0, "start_made_by": "relaxation in the learned potential PET-OMat", "start_angstrom": {"symbols": ["Cu", "Cu", "Cu", "Cu", "Cu", "Cu", "Cu", "Cu", "Cu", "Cu", "Cu", "Cu", "Cu", "Cu", "Cu", "Cu", "Cu", "Cu", "Cu", "Cu", "Cu", "Cu", "Cu", "Cu", "Cu", "Cu", "Cu", "Cu", "Cu", "Cu", "Cu", "Cu", "Cu", "Cu", "Cu", "Cu", "Cu", "Cu", "Cu", "Cu", "Cu", "Cu", "Cu", "Cu", "Cu", "Cu", "Cu", "Cu", "Cu", "Cu", "Cu", "Cu", "Cu", "Cu", "Cu", "Cu", "Cu", "Cu", "Cu", "Cu", "Cu", "Cu", "Cu", "Cu", "Cu", "Cu", "Cu", "Cu", "Cu", "Cu", "Cu", "Cu", "Cu", "Cu", "Cu", "Cu", "Cu", "Cu", "Cu", "Cu", "Cu", "Cu", "Cu", "Cu", "Cu", "Cu", "Cu", "Cu"], "cell": [[7.1536, 0.0, 0.0], [0.0, 7.997968, -0.0], [1.758593, 0.866447, 18.300013]], "positions": [[3.562939, 0.94351, 14.136372], [5.345896, 2.512504, 15.267033], [3.558247, 4.099285, 15.811182], [3.557075, 1.659672, 16.693875], [5.344671, 3.305756, 17.542357], [7.162472, 0.019972, 0.011272], [1.796867, 1.599619, 0.7802], [3.584463, 3.245703, 1.628682], [3.583291, 0.806091, 2.511375], [1.795642, 2.392871, 3.055524], [1.790199, 7.960849, 4.186185], [5.35631, 2.478692, 12.999108], [3.5673, 4.066663, 12.468196], [3.568505, 1.630725, 11.571535], [5.35801, 3.269943, 10.727348], [1.781552, 0.850951, 9.980081], [3.570769, 2.452688, 9.161279], [5.359986, 4.054424, 8.342476], [1.783528, 1.635432, 7.595209], [3.573033, 3.27465, 6.751022], [3.574239, 0.838712, 5.854361], [1.785228, 2.426683, 5.32345], [5.351339, 4.942494, 14.136372], [7.134296, 6.511488, 15.267033], [5.346647, 8.098268, 15.811182], [5.345475, 5.658656, 16.693875], [7.133071, 7.30474, 17.542357], [1.797272, 4.018956, 0.011272], [3.585267, 5.598603, 0.7802], [5.372863, 7.244687, 1.628682], [5.371691, 4.805074, 2.511375], [3.584042, 6.391855, 3.055524], [3.578599, 3.961865, 4.186185], [7.14471, 6.477676, 12.999108], [5.3557, 8.065647, 12.468196], [5.356905, 5.629709, 11.571535], [7.14641, 7.268927, 10.727348], [3.569952, 4.849935, 9.980081], [5.359169, 6.451671, 9.161279], [7.148386, 8.053408, 8.342476], [3.571928, 5.634416, 7.595209], [5.361433, 7.273634, 6.751022], [5.362639, 4.837696, 5.854361], [3.573628, 6.425667, 5.32345], [7.139739, 0.94351, 14.136372], [1.769096, 2.512504, 15.267033], [7.135047, 4.099285, 15.811182], [7.133875, 1.659672, 16.693875], [1.767871, 3.305756, 17.542357], [3.585672, 0.019972, 0.011272], [5.373667, 1.599619, 0.7802], [7.161263, 3.245703, 1.628682], [7.160091, 0.806091, 2.511375], [5.372442, 2.392871, 3.055524], [5.366999, 7.960849, 4.186185], [1.77951, 2.478692, 12.999108], [7.1441, 4.066663, 12.468196], [7.145305, 1.630725, 11.571535], [1.78121, 3.269943, 10.727348], [5.358352, 0.850951, 9.980081], [7.147569, 2.452688, 9.161279], [1.783186, 4.054424, 8.342476], [5.360328, 1.635432, 7.595209], [7.149833, 3.27465, 6.751022], [7.151039, 0.838712, 5.854361], [5.362028, 2.426683, 5.32345], [1.774539, 4.942494, 14.136372], [3.557496, 6.511488, 15.267033], [1.769847, 8.098268, 15.811182], [1.768675, 5.658656, 16.693875], [3.556271, 7.30474, 17.542357], [5.374072, 4.018956, 0.011272], [7.162067, 5.598603, 0.7802], [1.796063, 7.244687, 1.628682], [1.794891, 4.805074, 2.511375], [7.160842, 6.391855, 3.055524], [7.155399, 3.961865, 4.186185], [3.56791, 6.477676, 12.999108], [1.7789, 8.065647, 12.468196], [1.780105, 5.629709, 11.571535], [3.56961, 7.268927, 10.727348], [7.146752, 4.849935, 9.980081], [1.782369, 6.451671, 9.161279], [3.571586, 8.053408, 8.342476], [7.148728, 5.634416, 7.595209], [1.784633, 7.273634, 6.751022], [1.785839, 4.837696, 5.854361], [7.150428, 6.425667, 5.32345]]}, "relaxed_by_dft_angstrom": {"symbols": ["Cu", "Cu", "Cu", "Cu", "Cu", "Cu", "Cu", "Cu", "Cu", "Cu", "Cu", "Cu", "Cu", "Cu", "Cu", "Cu", "Cu", "Cu", "Cu", "Cu", "Cu", "Cu", "Cu", "Cu", "Cu", "Cu", "Cu", "Cu", "Cu", "Cu", "Cu", "Cu", "Cu", "Cu", "Cu", "Cu", "Cu", "Cu", "Cu", "Cu", "Cu", "Cu", "Cu", "Cu", "Cu", "Cu", "Cu", "Cu", "Cu", "Cu", "Cu", "Cu", "Cu", "Cu", "Cu", "Cu", "Cu", "Cu", "Cu", "Cu", "Cu", "Cu", "Cu", "Cu", "Cu", "Cu", "Cu", "Cu", "Cu", "Cu", "Cu", "Cu", "Cu", "Cu", "Cu", "Cu", "Cu", "Cu", "Cu", "Cu", "Cu", "Cu", "Cu", "Cu", "Cu", "Cu", "Cu", "Cu"], "cell": [[7.1536, 0.0, 0.0], [0.0, 7.997968, 0.0], [1.758593, 0.866447, 18.300013]], "positions": [[3.562939, 0.94351, 14.136372], [5.345896, 2.512504, 15.267033], [3.558247, 4.099284, 15.811182], [3.557075, 1.659672, 16.693875], [5.344671, 3.305756, 17.542357], [7.162473, 0.019972, 0.011272], [1.796867, 1.599619, 0.7802], [3.584463, 3.245703, 1.628682], [3.583291, 0.806091, 2.511375], [1.795642, 2.392871, 3.055524], [1.790199, 7.960849, 4.186185], [5.35631, 2.478692, 12.999108], [3.5673, 4.066663, 12.468196], [3.568505, 1.630725, 11.571535], [5.35801, 3.269943, 10.727348], [1.781552, 0.850951, 9.980081], [3.570769, 2.452687, 9.161279], [5.359986, 4.054424, 8.342476], [1.783528, 1.635432, 7.595209], [3.573033, 3.27465, 6.751022], [3.574239, 0.838712, 5.854361], [1.785228, 2.426683, 5.32345], [5.351339, 4.942494, 14.136372], [7.134296, 6.511488, 15.267033], [5.346647, 8.098268, 15.811182], [5.345475, 5.658656, 16.693875], [7.133071, 7.30474, 17.542357], [1.797273, 4.018956, 0.011272], [3.585267, 5.598603, 0.7802], [5.372863, 7.244687, 1.628682], [5.371691, 4.805075, 2.511375], [3.584042, 6.391855, 3.055524], [3.578599, 3.961865, 4.186185], [7.14471, 6.477676, 12.999108], [5.3557, 8.065647, 12.468196], [5.356905, 5.629709, 11.571535], [7.14641, 7.268927, 10.727348], [3.569952, 4.849935, 9.980081], [5.359169, 6.451672, 9.161279], [7.148386, 8.053408, 8.342476], [3.571928, 5.634416, 7.595209], [5.361433, 7.273634, 6.751022], [5.362639, 4.837696, 5.854361], [3.573628, 6.425667, 5.32345], [7.139739, 0.94351, 14.136372], [1.769096, 2.512504, 15.267033], [7.135047, 4.099284, 15.811182], [7.133875, 1.659672, 16.693875], [1.767871, 3.305756, 17.542357], [3.585673, 0.019972, 0.011272], [5.373667, 1.599619, 0.7802], [7.161263, 3.245703, 1.628682], [7.160091, 0.806091, 2.511375], [5.372442, 2.392871, 3.055524], [5.366999, 7.960849, 4.186185], [1.77951, 2.478692, 12.999108], [7.1441, 4.066663, 12.468196], [7.145305, 1.630725, 11.571535], [1.78121, 3.269943, 10.727348], [5.358352, 0.850951, 9.980081], [7.147569, 2.452687, 9.161279], [1.783186, 4.054424, 8.342476], [5.360328, 1.635432, 7.595209], [7.149833, 3.27465, 6.751022], [7.151039, 0.838712, 5.854361], [5.362028, 2.426683, 5.32345], [1.774539, 4.942494, 14.136372], [3.557496, 6.511488, 15.267033], [1.769847, 8.098268, 15.811182], [1.768675, 5.658656, 16.693875], [3.556271, 7.30474, 17.542357], [5.374073, 4.018956, 0.011272], [7.162067, 5.598603, 0.7802], [1.796063, 7.244687, 1.628682], [1.794891, 4.805075, 2.511375], [7.160842, 6.391855, 3.055524], [7.155399, 3.961865, 4.186185], [3.56791, 6.477676, 12.999108], [1.7789, 8.065647, 12.468196], [1.780105, 5.629709, 11.571535], [3.56961, 7.268927, 10.727348], [7.146752, 4.849935, 9.980081], [1.782369, 6.451672, 9.161279], [3.571586, 8.053408, 8.342476], [7.148728, 5.634416, 7.595209], [1.784633, 7.273634, 6.751022], [1.785839, 4.837696, 5.854361], [7.150428, 6.425667, 5.32345]]}}, {"cell": "Σ5(210) tilt boundary with one Si", "site": "in place of one Cu, 0.2 Å from site 1, with like sites only 2.27 Å apart, 9 neighbours at 2.24–2.53 Å and the next at 2.98", "energy_from_the_grain_eV": -0.515, "k_mesh": [5, 4, 2], "energy_eV": -577549.8610971954, "stress_GPa": [[1.744, 0.0026, -0.0727], [0.0026, 2.0156, -0.2073], [-0.0727, -0.2073, 0.2394]], "total_site_moment_bohr_magnetons": 0.0, "start_made_by": "relaxation in the learned potential PET-OMat", "start_angstrom": {"symbols": ["Cu", "Cu", "Cu", "Cu", "Cu", "Cu", "Cu", "Cu", "Cu", "Cu", "Cu", "Cu", "Cu", "Cu", "Cu", "Cu", "Cu", "Cu", "Cu", "Cu", "Cu", "Cu", "Cu", "Cu", "Cu", "Cu", "Cu", "Cu", "Cu", "Cu", "Cu", "Cu", "Cu", "Cu", "Cu", "Cu", "Cu", "Cu", "Cu", "Cu", "Cu", "Cu", "Cu", "Cu", "Cu", "Cu", "Cu", "Cu", "Cu", "Cu", "Cu", "Cu", "Cu", "Cu", "Cu", "Cu", "Cu", "Cu", "Cu", "Cu", "Cu", "Cu", "Cu", "Cu", "Cu", "Cu", "Cu", "Cu", "Cu", "Cu", "Cu", "Cu", "Cu", "Cu", "Cu", "Cu", "Cu", "Cu", "Cu", "Cu", "Cu", "Cu", "Cu", "Cu", "Cu", "Cu", "Cu", "Si"], "cell": [[7.1536, 0.0, 0.0], [0.0, 7.997968, 0.0], [1.758593, 0.866447, 18.300013]], "positions": [[3.56234, 0.940287, 14.138393], [5.345648, 2.440445, 15.275988], [3.557557, 4.025586, 15.809662], [3.558083, 1.5777, 16.701257], [5.344027, 3.219557, 17.551809], [7.161692, -0.070517, 0.014571], [1.799159, 1.500552, 0.79068], [3.583324, 3.146501, 1.632622], [3.582723, 0.696979, 2.510797], [1.806872, 2.282231, 3.07343], [1.791403, 7.924362, 4.196109], [5.356719, 2.543903, 13.007099], [3.567023, 4.132252, 12.460163], [3.568775, 1.702862, 11.573663], [5.359214, 3.346487, 10.729076], [1.785151, 0.931346, 9.984131], [3.570974, 2.548124, 9.160868], [5.361035, 4.147064, 8.330446], [1.80007, 1.727072, 7.603525], [3.573565, 3.415504, 6.737053], [3.574247, 0.912731, 5.848848], [1.812712, 2.517672, 5.338723], [5.35204, 4.938621, 14.143424], [7.136614, 6.437536, 15.286896], [5.346975, 8.022839, 15.806463], [5.344964, 5.580538, 16.708542], [7.136762, 7.220517, 17.562668], [1.793737, 3.929818, 0.019509], [3.584408, 5.507506, 0.79471], [5.388711, 7.139727, 1.655364], [5.367637, 4.699733, 2.507713], [3.582289, 6.293591, 3.07407], [3.578627, 3.948713, 4.183434], [7.144732, 6.540665, 13.018571], [5.355646, 8.13079, 12.46239], [5.35806, 5.698852, 11.582389], [7.146427, 7.341333, 10.742572], [3.570396, 4.929822, 9.983515], [5.36309, 6.533102, 9.173686], [7.148609, 8.152273, 8.364453], [3.572102, 5.726783, 7.605587], [5.361358, 7.361956, 6.762625], [5.442309, 4.955881, 5.744628], [3.574724, 6.484336, 5.34232], [7.140196, 0.941929, 14.138434], [1.769812, 2.440007, 15.275739], [7.135754, 4.02472, 15.8109], [7.132533, 1.577943, 16.70097], [1.767744, 3.21914, 17.551032], [3.585378, -0.076041, 0.021177], [5.370103, 1.500634, 0.790558], [7.160601, 3.138158, 1.633629], [7.158965, 0.705132, 2.499203], [5.358785, 2.282757, 3.072922], [5.366906, 7.923943, 4.195923], [1.779286, 2.543996, 13.006846], [7.144439, 4.132844, 12.45638], [7.14549, 1.702149, 11.574182], [1.780461, 3.346641, 10.729026], [5.355481, 0.9312, 9.984201], [7.147937, 2.540652, 9.164635], [1.783301, 4.146664, 8.330162], [5.344746, 1.727619, 7.60387], [7.150281, 3.334347, 6.762102], [7.152183, 0.96167, 5.83488], [5.336543, 2.516543, 5.338451], [1.773641, 4.937222, 14.145632], [3.555732, 6.438404, 15.286464], [1.76949, 8.024629, 15.806979], [1.768686, 5.583796, 16.719012], [3.551447, 7.220563, 17.562853], [5.376544, 3.929628, 0.019389], [7.161343, 5.513373, 0.834206], [1.777884, 7.1401, 1.655491], [1.796538, 4.699574, 2.5084], [7.159809, 6.255706, 3.183735], [7.154863, 3.822062, 4.143647], [3.567752, 6.540274, 13.01789], [1.778811, 8.13078, 12.462204], [1.779068, 5.698789, 11.582317], [3.569767, 7.340416, 10.741661], [7.146989, 4.931468, 9.970273], [1.779124, 6.533142, 9.174277], [3.57215, 8.136176, 8.352732], [7.1496, 5.716161, 7.568227], [1.785998, 7.361633, 6.762863], [1.706593, 4.957279, 5.741904], [7.150928, 6.636234, 5.391831]]}, "relaxed_by_dft_angstrom": {"symbols": ["Cu", "Cu", "Cu", "Cu", "Cu", "Cu", "Cu", "Cu", "Cu", "Cu", "Cu", "Cu", "Cu", "Cu", "Cu", "Cu", "Cu", "Cu", "Cu", "Cu", "Cu", "Cu", "Cu", "Cu", "Cu", "Cu", "Cu", "Cu", "Cu", "Cu", "Cu", "Cu", "Cu", "Cu", "Cu", "Cu", "Cu", "Cu", "Cu", "Cu", "Cu", "Cu", "Cu", "Cu", "Cu", "Cu", "Cu", "Cu", "Cu", "Cu", "Cu", "Cu", "Cu", "Cu", "Cu", "Cu", "Cu", "Cu", "Cu", "Cu", "Cu", "Cu", "Cu", "Cu", "Cu", "Cu", "Cu", "Cu", "Cu", "Cu", "Cu", "Cu", "Cu", "Cu", "Cu", "Cu", "Cu", "Cu", "Cu", "Cu", "Cu", "Cu", "Cu", "Cu", "Cu", "Cu", "Cu", "Si"], "cell": [[7.1536, 0.0, 0.0], [0.0, 7.997968, 0.0], [1.758593, 0.866447, 18.300013]], "positions": [[3.561089, 0.928736, 14.135393], [5.346181, 2.431686, 15.273994], [3.556543, 4.016605, 15.820333], [3.558305, 1.574201, 16.699111], [5.344682, 3.21653, 17.552092], [7.161275, -0.070484, 0.00963], [1.799461, 1.506544, 0.79197], [3.583234, 3.149055, 1.63773], [3.582276, 0.714578, 2.511719], [1.79604, 2.301924, 3.075759], [1.786481, 7.941558, 4.19627], [5.357686, 2.53789, 13.007622], [3.567461, 4.12738, 12.450091], [3.568528, 1.704091, 11.575314], [5.359272, 3.346161, 10.729145], [1.784205, 0.933614, 9.985084], [3.571121, 2.54864, 9.163542], [5.360809, 4.149247, 8.337061], [1.800352, 1.727505, 7.604343], [3.573375, 3.40103, 6.739922], [3.574731, 0.911412, 5.856857], [1.80171, 2.506495, 5.33625], [5.352297, 4.928481, 14.139974], [7.136715, 6.428956, 15.279483], [5.346922, 8.014239, 15.816029], [5.345293, 5.57439, 16.702183], [7.134293, 7.216212, 17.555356], [1.79461, 3.929327, 0.014557], [3.58408, 5.509191, 0.789488], [5.384106, 7.148512, 1.645036], [5.364977, 4.713543, 2.486075], [3.582558, 6.309718, 3.067044], [3.578691, 3.957278, 4.184893], [7.145098, 6.535883, 13.015457], [5.355571, 8.12654, 12.452181], [5.357273, 5.700298, 11.584032], [7.14711, 7.341776, 10.738841], [3.57018, 4.933633, 9.987604], [5.36253, 6.535666, 9.173716], [7.149376, 8.15443, 8.362136], [3.572413, 5.727233, 7.60331], [5.362213, 7.358919, 6.760283], [5.417707, 4.940412, 5.81034], [3.5749, 6.482883, 5.332271], [7.141022, 0.928281, 14.136532], [1.769123, 2.431421, 15.273758], [7.136076, 4.016867, 15.821856], [7.132249, 1.57396, 16.700427], [1.767519, 3.214757, 17.552303], [3.585486, -0.073509, 0.018904], [5.369073, 1.506235, 0.792728], [7.160229, 3.150468, 1.635389], [7.159056, 0.715668, 2.480674], [5.370201, 2.301551, 3.076159], [5.370394, 7.940307, 4.195816], [1.778773, 2.537773, 13.007512], [7.144611, 4.128828, 12.442569], [7.145571, 1.701679, 11.576683], [1.78045, 3.345683, 10.729021], [5.356307, 0.933739, 9.98633], [7.148052, 2.540656, 9.165446], [1.783793, 4.148701, 8.336736], [5.34402, 1.727702, 7.605006], [7.150666, 3.331656, 6.764739], [7.1511, 0.947292, 5.866481], [5.347327, 2.507105, 5.336878], [1.772595, 4.927504, 14.142607], [3.555113, 6.428658, 15.27896], [1.769444, 8.015489, 15.817306], [1.768079, 5.578198, 16.714317], [3.553868, 7.21692, 17.554691], [5.375119, 3.928818, 0.015463], [7.160816, 5.517949, 0.821291], [1.78202, 7.148156, 1.644914], [1.798694, 4.713631, 2.487438], [7.15845, 6.280067, 3.156226], [7.154813, 3.880719, 4.160316], [3.568513, 6.535576, 13.015297], [1.779103, 8.126184, 12.449701], [1.780666, 5.699962, 11.584228], [3.56937, 7.34229, 10.73907], [7.148079, 4.934528, 9.97663], [1.780384, 6.53551, 9.172846], [3.571729, 8.138907, 8.350337], [7.149799, 5.720083, 7.581679], [1.785935, 7.358464, 6.760128], [1.732353, 4.940035, 5.809762], [7.152444, 6.5973, 5.376979]]}}, {"cell": "Σ5(210) tilt boundary with one Si", "site": "interstitial, 11 neighbours at 2.24–3.00 Å and the next at 3.56", "energy_from_the_grain_eV": -0.431, "k_mesh": [5, 4, 2], "energy_eV": -584180.9199403302, "stress_GPa": [[0.2823, -0.0071, -0.0929], [-0.0071, 0.5075, 0.0099], [-0.0929, 0.0099, -1.8679]], "total_site_moment_bohr_magnetons": 0.0, "start_made_by": "relaxation in the learned potential PET-OMat", "start_angstrom": {"symbols": ["Cu", "Cu", "Cu", "Cu", "Cu", "Cu", "Cu", "Cu", "Cu", "Cu", "Cu", "Cu", "Cu", "Cu", "Cu", "Cu", "Cu", "Cu", "Cu", "Cu", "Cu", "Cu", "Cu", "Cu", "Cu", "Cu", "Cu", "Cu", "Cu", "Cu", "Cu", "Cu", "Cu", "Cu", "Cu", "Cu", "Cu", "Cu", "Cu", "Cu", "Cu", "Cu", "Cu", "Cu", "Cu", "Cu", "Cu", "Cu", "Cu", "Cu", "Cu", "Cu", "Cu", "Cu", "Cu", "Cu", "Cu", "Cu", "Cu", "Cu", "Cu", "Cu", "Cu", "Cu", "Cu", "Cu", "Cu", "Cu", "Cu", "Cu", "Cu", "Cu", "Cu", "Cu", "Cu", "Cu", "Cu", "Cu", "Cu", "Cu", "Cu", "Cu", "Cu", "Cu", "Cu", "Cu", "Cu", "Cu", "Si"], "cell": [[7.1536, 0.0, 0.0], [0.0, 7.997968, 0.0], [1.758593, 0.866447, 18.300013]], "positions": [[3.563606, 0.730179, 14.142728], [5.46095, 2.468474, 15.329994], [3.556812, 4.151952, 16.14212], [3.557885, 1.646095, 16.707045], [5.376431, 3.301546, 17.628187], [7.176609, 0.013831, 0.048712], [1.797469, 1.606666, 0.806395], [3.591739, 3.261422, 1.696372], [3.579142, 0.819603, 2.543102], [1.795419, 2.401425, 3.078916], [1.788963, 7.974371, 4.20279], [5.43479, 2.433458, 12.976349], [3.568347, 4.112924, 12.19094], [3.567926, 1.60715, 11.57244], [5.384331, 3.257857, 10.67959], [1.789651, 0.839627, 9.97271], [3.56934, 2.456227, 9.162963], [5.362846, 4.062325, 8.310493], [1.78989, 1.640705, 7.597622], [3.569674, 3.287318, 6.758441], [3.573426, 0.856662, 5.85551], [1.787636, 2.44038, 5.338448], [5.332605, 4.895268, 14.157607], [7.135478, 6.469498, 15.282816], [5.364098, 8.053669, 15.862331], [5.364541, 5.677129, 16.778295], [7.134088, 7.289236, 17.586602], [1.797123, 4.048001, 0.153908], [3.590024, 5.61118, 0.836586], [5.374016, 7.255075, 1.656576], [5.371863, 4.82326, 2.581142], [3.588496, 6.416968, 3.076961], [3.582193, 3.965115, 4.218933], [7.144145, 6.430489, 13.01191], [5.374164, 8.019239, 12.44221], [5.373417, 5.641129, 11.521401], [7.145627, 7.250803, 10.71243], [3.570021, 4.869226, 9.889498], [5.361234, 6.46115, 9.130687], [7.148256, 8.061312, 8.336847], [3.571011, 5.65015, 7.563337], [5.361504, 7.293415, 6.745399], [5.361374, 4.859943, 5.840944], [3.573215, 6.45288, 5.32617], [7.139544, 0.862467, 14.148144], [1.657569, 2.470614, 15.32779], [7.135454, 4.119246, 15.923529], [7.135691, 1.620322, 16.792875], [1.736718, 3.301317, 17.627836], [3.573255, 0.01375, 0.048826], [5.373734, 1.59296, 0.847973], [7.154104, 3.260961, 1.695715], [7.164451, 0.819764, 2.541874], [5.372654, 2.398156, 3.09928], [5.368527, 7.977221, 4.202374], [1.697242, 2.431457, 12.974331], [7.143252, 4.070257, 12.403917], [7.14357, 1.597175, 11.520744], [1.7534, 3.258236, 10.67995], [5.348436, 0.838754, 9.973605], [7.147552, 2.445757, 9.128741], [1.779289, 4.063624, 8.311528], [5.352761, 1.639291, 7.602797], [7.152215, 3.288087, 6.746633], [7.151163, 0.859085, 5.856934], [5.359021, 2.443075, 5.352906], [1.793732, 4.895341, 14.157573], [3.557759, 6.475049, 15.300241], [1.753947, 8.054985, 15.861168], [1.750318, 5.678265, 16.780021], [3.556588, 7.297286, 17.576687], [5.3745, 4.028621, 0.10297], [7.157892, 5.611973, 0.839892], [1.79555, 7.25224, 1.66151], [1.79441, 4.82874, 2.600339], [7.156392, 6.417294, 3.083429], [7.151858, 3.964083, 4.217422], [3.566891, 6.44774, 12.999614], [1.759195, 8.019154, 12.441228], [1.762532, 5.640441, 11.521614], [3.568657, 7.253703, 10.721427], [7.145871, 4.851081, 9.934136], [1.77909, 6.461121, 9.131692], [3.570372, 8.056326, 8.337811], [7.14877, 5.646359, 7.578923], [1.783568, 7.292311, 6.746081], [1.786705, 4.858091, 5.834291], [7.150253, 6.448453, 5.335042], [3.562616, 3.086348, 14.178139]]}, "relaxed_by_dft_angstrom": {"symbols": ["Cu", "Cu", "Cu", "Cu", "Cu", "Cu", "Cu", "Cu", "Cu", "Cu", "Cu", "Cu", "Cu", "Cu", "Cu", "Cu", "Cu", "Cu", "Cu", "Cu", "Cu", "Cu", "Cu", "Cu", "Cu", "Cu", "Cu", "Cu", "Cu", "Cu", "Cu", "Cu", "Cu", "Cu", "Cu", "Cu", "Cu", "Cu", "Cu", "Cu", "Cu", "Cu", "Cu", "Cu", "Cu", "Cu", "Cu", "Cu", "Cu", "Cu", "Cu", "Cu", "Cu", "Cu", "Cu", "Cu", "Cu", "Cu", "Cu", "Cu", "Cu", "Cu", "Cu", "Cu", "Cu", "Cu", "Cu", "Cu", "Cu", "Cu", "Cu", "Cu", "Cu", "Cu", "Cu", "Cu", "Cu", "Cu", "Cu", "Cu", "Cu", "Cu", "Cu", "Cu", "Cu", "Cu", "Cu", "Cu", "Si"], "cell": [[7.1536, 0.0, 0.0], [0.0, 7.997968, 0.0], [1.758593, 0.866447, 18.300013]], "positions": [[3.563971, 0.723428, 14.140951], [5.47804, 2.469134, 15.327154], [3.558153, 4.152353, 16.152927], [3.557862, 1.652403, 16.688359], [5.373807, 3.298009, 17.631268], [7.182847, 0.01106, 0.044434], [1.797664, 1.608366, 0.803254], [3.592248, 3.263654, 1.701989], [3.578147, 0.823591, 2.52378], [1.796265, 2.40617, 3.081334], [1.78834, 7.987239, 4.19995], [5.441293, 2.432969, 12.974899], [3.567591, 4.107286, 12.18668], [3.567438, 1.607184, 11.581809], [5.382078, 3.252563, 10.675413], [1.793377, 0.836043, 9.976525], [3.569377, 2.455957, 9.164881], [5.36365, 4.06217, 8.304329], [1.790302, 1.6429, 7.601727], [3.569376, 3.289544, 6.756115], [3.572709, 0.861879, 5.869677], [1.78704, 2.441776, 5.338029], [5.337225, 4.886572, 14.157351], [7.134718, 6.463994, 15.281762], [5.361301, 8.050427, 15.869231], [5.364193, 5.677105, 16.78362], [7.134407, 7.284812, 17.586874], [1.797596, 4.047068, 0.160577], [3.587469, 5.613685, 0.839253], [5.373037, 7.255749, 1.652674], [5.371509, 4.829058, 2.572714], [3.590176, 6.424449, 3.079822], [3.58183, 3.975546, 4.220907], [7.14404, 6.427572, 13.013208], [5.369919, 8.014689, 12.432868], [5.372642, 5.636871, 11.520958], [7.145586, 7.244382, 10.711628], [3.569107, 4.864833, 9.886922], [5.360038, 6.458459, 9.131448], [7.148473, 8.060035, 8.339828], [3.57067, 5.654237, 7.562232], [5.362354, 7.294547, 6.744667], [5.360565, 4.864821, 5.84787], [3.572457, 6.459451, 5.324699], [7.139489, 0.84826, 14.145281], [1.641203, 2.471004, 15.324278], [7.13567, 4.122372, 15.954693], [7.1361, 1.611499, 16.797964], [1.740369, 3.298547, 17.630433], [3.566924, 0.011536, 0.043168], [5.373253, 1.593902, 0.846059], [7.153845, 3.262421, 1.702006], [7.165187, 0.824381, 2.524278], [5.371872, 2.402713, 3.100435], [5.368418, 7.990115, 4.201795], [1.690691, 2.431653, 12.972882], [7.143729, 4.070082, 12.383897], [7.143691, 1.588976, 11.518466], [1.755246, 3.25322, 10.675667], [5.344775, 0.835131, 9.975017], [7.147473, 2.444584, 9.128024], [1.777757, 4.064058, 8.305633], [5.352327, 1.641169, 7.604087], [7.152264, 3.290626, 6.744132], [7.151763, 0.863586, 5.872539], [5.359333, 2.445358, 5.350528], [1.788839, 4.887496, 14.159982], [3.559127, 6.467037, 15.297004], [1.757032, 8.050626, 15.866773], [1.751932, 5.678991, 16.783268], [3.556944, 7.296629, 17.571267], [5.374799, 4.028158, 0.111038], [7.160115, 5.613209, 0.84125], [1.796031, 7.251476, 1.662819], [1.794679, 4.836532, 2.595318], [7.154234, 6.425268, 3.083817], [7.151427, 3.973788, 4.219877], [3.567306, 6.440183, 13.002423], [1.763783, 8.01427, 12.433907], [1.763008, 5.637112, 11.521184], [3.568637, 7.249136, 10.724578], [7.145978, 4.848036, 9.930404], [1.780138, 6.45972, 9.131956], [3.570193, 8.055143, 8.337915], [7.148825, 5.650086, 7.576915], [1.782794, 7.294561, 6.744826], [1.787048, 4.8626, 5.842222], [7.150575, 6.4538, 5.331279], [3.562735, 3.08782, 14.186127]]}}, {"cell": "Σ5(210) tilt boundary with one Si", "site": "interstitial, 11 neighbours at 2.31–2.86 Å and the next at 3.35", "energy_from_the_grain_eV": -0.255, "k_mesh": [5, 4, 2], "energy_eV": -584180.7486642202, "stress_GPa": [[0.1705, 0.0035, 0.0041], [0.0035, 0.4774, -0.0099], [0.0041, -0.0099, -1.8118]], "total_site_moment_bohr_magnetons": 0.0, "start_made_by": "relaxation in the learned potential PET-OMat", "start_angstrom": {"symbols": ["Cu", "Cu", "Cu", "Cu", "Cu", "Cu", "Cu", "Cu", "Cu", "Cu", "Cu", "Cu", "Cu", "Cu", "Cu", "Cu", "Cu", "Cu", "Cu", "Cu", "Cu", "Cu", "Cu", "Cu", "Cu", "Cu", "Cu", "Cu", "Cu", "Cu", "Cu", "Cu", "Cu", "Cu", "Cu", "Cu", "Cu", "Cu", "Cu", "Cu", "Cu", "Cu", "Cu", "Cu", "Cu", "Cu", "Cu", "Cu", "Cu", "Cu", "Cu", "Cu", "Cu", "Cu", "Cu", "Cu", "Cu", "Cu", "Cu", "Cu", "Cu", "Cu", "Cu", "Cu", "Cu", "Cu", "Cu", "Cu", "Cu", "Cu", "Cu", "Cu", "Cu", "Cu", "Cu", "Cu", "Cu", "Cu", "Cu", "Cu", "Cu", "Cu", "Cu", "Cu", "Cu", "Cu", "Cu", "Cu", "Si"], "cell": [[7.1536, 0.0, 0.0], [0.0, 7.997968, 0.0], [1.758593, 0.866447, 18.300013]], "positions": [[3.52531, 0.926581, 14.159966], [5.31673, 2.436923, 15.276564], [3.518592, 4.061683, 15.821405], [3.500798, 1.68185, 16.749622], [5.299571, 3.312559, 17.542334], [7.124919, 0.029321, 0.08011], [1.756691, 1.615171, 0.813142], [3.543459, 3.254543, 1.638784], [3.545321, 0.828298, 2.575184], [1.75151, 2.416641, 3.058491], [1.756658, 7.951896, 4.189463], [5.350454, 2.388886, 12.977907], [3.545438, 4.000841, 12.457915], [3.533697, 1.642808, 11.49621], [5.341223, 3.233106, 10.704791], [1.765601, 0.825184, 9.915681], [3.548122, 2.436851, 9.104892], [5.341347, 4.032537, 8.315407], [1.762818, 1.623554, 7.555959], [3.54939, 3.271555, 6.721799], [3.550406, 0.836096, 5.816673], [1.761951, 2.427595, 5.310469], [5.400595, 4.641114, 14.125853], [7.248867, 6.46838, 15.298701], [5.316123, 8.149051, 16.12652], [5.281747, 5.676612, 16.615282], [7.117447, 7.29667, 17.595592], [1.779444, 4.014551, 0.020035], [3.538652, 5.606001, 0.764719], [5.339789, 7.259004, 1.665173], [5.330291, 4.819618, 2.516583], [3.543696, 6.397665, 3.044739], [3.545557, 3.965867, 4.177522], [7.216525, 6.418686, 12.95133], [5.353968, 8.102031, 12.13383], [5.313571, 5.605776, 11.609234], [7.155019, 7.228681, 10.65731], [3.567411, 4.805151, 9.936393], [5.334408, 6.430862, 9.145547], [7.132351, 8.037072, 8.286], [3.558233, 5.617614, 7.568796], [5.333974, 7.263557, 6.73445], [5.337166, 4.834279, 5.832676], [3.552619, 6.418256, 5.306807], [7.101716, 0.862111, 14.130202], [1.717347, 2.491276, 15.261836], [7.104412, 4.06444, 15.865762], [7.106856, 1.686519, 16.766479], [1.732009, 3.28821, 17.56794], [3.542365, 0.051635, 0.127725], [5.333879, 1.616942, 0.812649], [7.124153, 3.258281, 1.630076], [7.123114, 0.82326, 2.552914], [5.339732, 2.419049, 3.05147], [5.339131, 7.953322, 4.191861], [1.746611, 2.417097, 12.985102], [7.128813, 3.998868, 12.390228], [7.159568, 1.604294, 11.496357], [1.759863, 3.229764, 10.683285], [5.340093, 0.850887, 9.854018], [7.129703, 2.437945, 9.106846], [1.759353, 4.040033, 8.312611], [5.337749, 1.627555, 7.535395], [7.12719, 3.272827, 6.720842], [7.125509, 0.838933, 5.817717], [5.337285, 2.432467, 5.300296], [1.716506, 4.814603, 14.112004], [3.280445, 6.479712, 15.232688], [1.706237, 8.153021, 15.92592], [1.72898, 5.606083, 16.792017], [3.484439, 7.292984, 17.5631], [5.308822, 4.018329, 0.026807], [7.125259, 5.595311, 0.818209], [1.750686, 7.255354, 1.657139], [1.760527, 4.817317, 2.514677], [7.12416, 6.398336, 3.069945], [7.126464, 3.970088, 4.177718], [5.267408, 7.027095, 14.13926], [1.799239, 8.034515, 12.42209], [1.767473, 5.565813, 11.499743], [3.526494, 7.231047, 10.691963], [7.108349, 4.822362, 9.956973], [1.765086, 6.420218, 9.105345], [3.545741, 8.03392, 8.299662], [7.117632, 5.617056, 7.578892], [1.765832, 7.264154, 6.721521], [1.761505, 4.837348, 5.835882], [7.123358, 6.421279, 5.325824], [3.42202, 6.356675, 12.933741]]}, "relaxed_by_dft_angstrom": {"symbols": ["Cu", "Cu", "Cu", "Cu", "Cu", "Cu", "Cu", "Cu", "Cu", "Cu", "Cu", "Cu", "Cu", "Cu", "Cu", "Cu", "Cu", "Cu", "Cu", "Cu", "Cu", "Cu", "Cu", "Cu", "Cu", "Cu", "Cu", "Cu", "Cu", "Cu", "Cu", "Cu", "Cu", "Cu", "Cu", "Cu", "Cu", "Cu", "Cu", "Cu", "Cu", "Cu", "Cu", "Cu", "Cu", "Cu", "Cu", "Cu", "Cu", "Cu", "Cu", "Cu", "Cu", "Cu", "Cu", "Cu", "Cu", "Cu", "Cu", "Cu", "Cu", "Cu", "Cu", "Cu", "Cu", "Cu", "Cu", "Cu", "Cu", "Cu", "Cu", "Cu", "Cu", "Cu", "Cu", "Cu", "Cu", "Cu", "Cu", "Cu", "Cu", "Cu", "Cu", "Cu", "Cu", "Cu", "Cu", "Cu", "Si"], "cell": [[7.1536, 0.0, 0.0], [0.0, 7.997968, 0.0], [1.758593, 0.866447, 18.300013]], "positions": [[3.511027, 0.902927, 14.151831], [5.308734, 2.42915, 15.269507], [3.518603, 4.055653, 15.845226], [3.50108, 1.676526, 16.752052], [5.302673, 3.306907, 17.537683], [7.123355, 0.031026, 0.085061], [1.758372, 1.617433, 0.812738], [3.544315, 3.253596, 1.641556], [3.544346, 0.839366, 2.570351], [1.746103, 2.427616, 3.058665], [1.755157, 7.962487, 4.191766], [5.3416, 2.386744, 12.977485], [3.548084, 4.001954, 12.427645], [3.532661, 1.640187, 11.491616], [5.343069, 3.227465, 10.70441], [1.761516, 0.822246, 9.910307], [3.547556, 2.433273, 9.104726], [5.341319, 4.029044, 8.311936], [1.761706, 1.625554, 7.554174], [3.547119, 3.271915, 6.722055], [3.550291, 0.838986, 5.829209], [1.763593, 2.432647, 5.306848], [5.380532, 4.647031, 14.121032], [7.2566, 6.456686, 15.304676], [5.315204, 8.144986, 16.136803], [5.286587, 5.674724, 16.619101], [7.117266, 7.296354, 17.599179], [1.785132, 4.012396, 0.024835], [3.540656, 5.609075, 0.770691], [5.338307, 7.263995, 1.670623], [5.32776, 4.826418, 2.502389], [3.544083, 6.407808, 3.051891], [3.543038, 3.979596, 4.176903], [7.226046, 6.417798, 12.954866], [5.342918, 8.092606, 12.133688], [5.318838, 5.607714, 11.611242], [7.151168, 7.222644, 10.657266], [3.570801, 4.798448, 9.938046], [5.333821, 6.428007, 9.1444], [7.131667, 8.033193, 8.281464], [3.556311, 5.61699, 7.573592], [5.335242, 7.263731, 6.732911], [5.336718, 4.838223, 5.847821], [3.552322, 6.419751, 5.309561], [7.114292, 0.862591, 14.128193], [1.725036, 2.480386, 15.256038], [7.105859, 4.056798, 15.852508], [7.106401, 1.685175, 16.760053], [1.729563, 3.284816, 17.564678], [3.543196, 0.05022, 0.132875], [5.330805, 1.618901, 0.811523], [7.122354, 3.261452, 1.624954], [7.123017, 0.830562, 2.540455], [5.344132, 2.427706, 3.052996], [5.339391, 7.965115, 4.195082], [1.753912, 2.420342, 12.982041], [7.125943, 3.996887, 12.39474], [7.152581, 1.599781, 11.501722], [1.755429, 3.225464, 10.682649], [5.338249, 0.84289, 9.852483], [7.127526, 2.432183, 9.107729], [1.758483, 4.037282, 8.316451], [5.337007, 1.629601, 7.534153], [7.129239, 3.269897, 6.719439], [7.124827, 0.843338, 5.826743], [5.334755, 2.440508, 5.298951], [1.735986, 4.809425, 14.106598], [3.293974, 6.473743, 15.244076], [1.709448, 8.142846, 15.946706], [1.732916, 5.601765, 16.798934], [3.486774, 7.290868, 17.571794], [5.30334, 4.015861, 0.021716], [7.123321, 5.598655, 0.820299], [1.750646, 7.259026, 1.662859], [1.760974, 4.826667, 2.502583], [7.122097, 6.406753, 3.073313], [7.126669, 3.98622, 4.178288], [5.284939, 7.038531, 14.150075], [1.792004, 8.038262, 12.383019], [1.767948, 5.561963, 11.495575], [3.525524, 7.223917, 10.678813], [7.104964, 4.816361, 9.959071], [1.763378, 6.418048, 9.104967], [3.543246, 8.031285, 8.292792], [7.118484, 5.61488, 7.579109], [1.763529, 7.264856, 6.718335], [1.761557, 4.840585, 5.851157], [7.123142, 6.422487, 5.324674], [3.426422, 6.373537, 12.937559]]}}, {"cell": "clean Σ9(221) tilt boundary", "dft_version": "0.2.0", "k_mesh": [4, 4, 2], "energy_eV": -636592.3994712739, "stress_GPa": [[0.9708, -0.0, -0.0], [-0.0, -0.3315, -0.0619], [-0.0, -0.0619, -0.0917]], "total_site_moment_bohr_magnetons": 0.0, "start_made_by": "relaxation in the learned potential PET-OMat", "start_angstrom": {"symbols": ["Cu", "Cu", "Cu", "Cu", "Cu", "Cu", "Cu", "Cu", "Cu", "Cu", "Cu", "Cu", "Cu", "Cu", "Cu", "Cu", "Cu", "Cu", "Cu", "Cu", "Cu", "Cu", "Cu", "Cu", "Cu", "Cu", "Cu", "Cu", "Cu", "Cu", "Cu", "Cu", "Cu", "Cu", "Cu", "Cu", "Cu", "Cu", "Cu", "Cu", "Cu", "Cu", "Cu", "Cu", "Cu", "Cu", "Cu", "Cu", "Cu", "Cu", "Cu", "Cu", "Cu", "Cu", "Cu", "Cu", "Cu", "Cu", "Cu", "Cu", "Cu", "Cu", "Cu", "Cu", "Cu", "Cu", "Cu", "Cu", "Cu", "Cu", "Cu", "Cu", "Cu", "Cu", "Cu", "Cu", "Cu", "Cu", "Cu", "Cu", "Cu", "Cu", "Cu", "Cu", "Cu", "Cu", "Cu", "Cu", "Cu", "Cu", "Cu", "Cu", "Cu", "Cu", "Cu", "Cu"], "cell": [[7.587539, -0.0, -0.0], [-0.0, 7.587539, -0.0], [-0.0, 2.402721, 19.598203]], "positions": [[5.68812, 9.375625, 15.15162], [6.95271, 3.921961, 15.783178], [5.68812, 6.052104, 16.300645], [6.95271, 8.132839, 16.919518], [5.68812, 2.650113, 17.546011], [6.95271, 4.77967, 18.116128], [5.68812, 6.873918, 18.711357], [6.95271, 8.972831, 19.317715], [0.629761, 1.107482, 0.306869], [1.894351, 3.206395, 0.913228], [0.629761, 5.300643, 1.508456], [1.894351, 7.430201, 2.078573], [0.629761, 1.947474, 2.705067], [1.894351, 4.02821, 3.323939], [0.629761, 6.158352, 3.841406], [1.894351, 0.704688, 4.472964], [6.95271, 7.332763, 14.467547], [6.95271, 3.095107, 13.490438], [5.68812, 5.159107, 13.942937], [0.629761, 6.926762, 12.363475], [6.95271, 8.973816, 11.868933], [0.629761, 3.618457, 11.425226], [6.95271, 5.651525, 10.679329], [0.629761, 7.741264, 10.023437], [6.95271, 2.33905, 9.601147], [0.629761, 4.428788, 8.945255], [6.95271, 6.461857, 8.199358], [0.629761, 1.106497, 7.755652], [6.95271, 3.153552, 7.26111], [1.894351, 4.921206, 5.681647], [0.629761, 6.985206, 6.134146], [0.629761, 2.74755, 5.157038], [0.629761, 9.375625, 15.15162], [1.894351, 3.921961, 15.783178], [0.629761, 6.052104, 16.300645], [1.894351, 8.132839, 16.919518], [0.629761, 2.650113, 17.546011], [1.894351, 4.77967, 18.116128], [0.629761, 6.873918, 18.711357], [1.894351, 8.972831, 19.317715], [3.15894, 1.107482, 0.306869], [4.42353, 3.206395, 0.913228], [3.15894, 5.300643, 1.508456], [4.42353, 7.430201, 2.078573], [3.15894, 1.947474, 2.705067], [4.42353, 4.02821, 3.323939], [3.15894, 6.158352, 3.841406], [4.42353, 0.704688, 4.472964], [1.894351, 7.332763, 14.467547], [1.894351, 3.095107, 13.490438], [0.629761, 5.159107, 13.942937], [3.15894, 6.926762, 12.363475], [1.894351, 8.973816, 11.868933], [3.15894, 3.618457, 11.425226], [1.894351, 5.651525, 10.679329], [3.15894, 7.741264, 10.023437], [1.894351, 2.33905, 9.601147], [3.15894, 4.428788, 8.945255], [1.894351, 6.461857, 8.199358], [3.15894, 1.106497, 7.755652], [1.894351, 3.153552, 7.26111], [4.42353, 4.921206, 5.681647], [3.15894, 6.985206, 6.134146], [3.15894, 2.74755, 5.157038], [3.15894, 9.375625, 15.15162], [4.42353, 3.921961, 15.783178], [3.15894, 6.052104, 16.300645], [4.42353, 8.132839, 16.919518], [3.15894, 2.650113, 17.546011], [4.42353, 4.77967, 18.116128], [3.15894, 6.873918, 18.711357], [4.42353, 8.972831, 19.317715], [5.68812, 1.107482, 0.306869], [6.95271, 3.206395, 0.913228], [5.68812, 5.300643, 1.508456], [6.95271, 7.430201, 2.078573], [5.68812, 1.947474, 2.705067], [6.95271, 4.02821, 3.323939], [5.68812, 6.158352, 3.841406], [6.95271, 0.704688, 4.472964], [4.42353, 7.332763, 14.467547], [4.42353, 3.095107, 13.490438], [3.15894, 5.159107, 13.942937], [5.68812, 6.926762, 12.363475], [4.42353, 8.973816, 11.868933], [5.68812, 3.618457, 11.425226], [4.42353, 5.651525, 10.679329], [5.68812, 7.741264, 10.023437], [4.42353, 2.33905, 9.601147], [5.68812, 4.428788, 8.945255], [4.42353, 6.461857, 8.199358], [5.68812, 1.106497, 7.755652], [4.42353, 3.153552, 7.26111], [6.95271, 4.921206, 5.681647], [5.68812, 6.985206, 6.134146], [5.68812, 2.74755, 5.157038]]}, "relaxed_by_dft_angstrom": {"symbols": ["Cu", "Cu", "Cu", "Cu", "Cu", "Cu", "Cu", "Cu", "Cu", "Cu", "Cu", "Cu", "Cu", "Cu", "Cu", "Cu", "Cu", "Cu", "Cu", "Cu", "Cu", "Cu", "Cu", "Cu", "Cu", "Cu", "Cu", "Cu", "Cu", "Cu", "Cu", "Cu", "Cu", "Cu", "Cu", "Cu", "Cu", "Cu", "Cu", "Cu", "Cu", "Cu", "Cu", "Cu", "Cu", "Cu", "Cu", "Cu", "Cu", "Cu", "Cu", "Cu", "Cu", "Cu", "Cu", "Cu", "Cu", "Cu", "Cu", "Cu", "Cu", "Cu", "Cu", "Cu", "Cu", "Cu", "Cu", "Cu", "Cu", "Cu", "Cu", "Cu", "Cu", "Cu", "Cu", "Cu", "Cu", "Cu", "Cu", "Cu", "Cu", "Cu", "Cu", "Cu", "Cu", "Cu", "Cu", "Cu", "Cu", "Cu", "Cu", "Cu", "Cu", "Cu", "Cu", "Cu"], "cell": [[7.587539, 0.0, 0.0], [0.0, 7.587539, 0.0], [0.0, 2.402721, 19.598203]], "positions": [[5.68812, 9.375625, 15.15162], [6.95271, 3.921961, 15.783178], [5.68812, 6.052104, 16.300645], [6.95271, 8.132839, 16.919518], [5.68812, 2.650113, 17.546011], [6.95271, 4.77967, 18.116128], [5.68812, 6.873918, 18.711357], [6.95271, 8.972831, 19.317715], [0.629761, 1.107482, 0.306869], [1.894351, 3.206395, 0.913228], [0.629761, 5.300643, 1.508456], [1.894351, 7.430201, 2.078573], [0.629761, 1.947474, 2.705067], [1.894351, 4.02821, 3.323939], [0.629761, 6.158352, 3.841406], [1.894351, 0.704688, 4.472964], [6.95271, 7.332763, 14.467547], [6.95271, 3.095107, 13.490438], [5.68812, 5.159107, 13.942937], [0.629761, 6.926762, 12.363475], [6.95271, 8.973816, 11.868933], [0.629761, 3.618457, 11.425226], [6.95271, 5.651525, 10.679329], [0.629761, 7.741264, 10.023437], [6.95271, 2.33905, 9.601147], [0.629761, 4.428788, 8.945255], [6.95271, 6.461857, 8.199358], [0.629761, 1.106497, 7.755652], [6.95271, 3.153552, 7.26111], [1.894351, 4.921206, 5.681647], [0.629761, 6.985206, 6.134146], [0.629761, 2.74755, 5.157038], [0.629761, 9.375625, 15.15162], [1.894351, 3.921961, 15.783178], [0.629761, 6.052104, 16.300645], [1.894351, 8.132839, 16.919518], [0.629761, 2.650113, 17.546011], [1.894351, 4.77967, 18.116128], [0.629761, 6.873918, 18.711357], [1.894351, 8.972831, 19.317715], [3.15894, 1.107482, 0.306869], [4.42353, 3.206395, 0.913228], [3.15894, 5.300643, 1.508456], [4.42353, 7.430201, 2.078573], [3.15894, 1.947474, 2.705067], [4.42353, 4.02821, 3.323939], [3.15894, 6.158352, 3.841406], [4.42353, 0.704688, 4.472964], [1.894351, 7.332763, 14.467547], [1.894351, 3.095107, 13.490438], [0.629761, 5.159107, 13.942937], [3.15894, 6.926762, 12.363475], [1.894351, 8.973816, 11.868933], [3.15894, 3.618457, 11.425226], [1.894351, 5.651525, 10.679329], [3.15894, 7.741264, 10.023437], [1.894351, 2.33905, 9.601147], [3.15894, 4.428788, 8.945255], [1.894351, 6.461857, 8.199358], [3.15894, 1.106497, 7.755652], [1.894351, 3.153552, 7.26111], [4.42353, 4.921206, 5.681647], [3.15894, 6.985206, 6.134146], [3.15894, 2.74755, 5.157038], [3.15894, 9.375625, 15.15162], [4.42353, 3.921961, 15.783178], [3.15894, 6.052104, 16.300645], [4.42353, 8.132839, 16.919518], [3.15894, 2.650113, 17.546011], [4.42353, 4.77967, 18.116128], [3.15894, 6.873918, 18.711357], [4.42353, 8.972831, 19.317715], [5.68812, 1.107482, 0.306869], [6.95271, 3.206395, 0.913228], [5.68812, 5.300643, 1.508456], [6.95271, 7.430201, 2.078573], [5.68812, 1.947474, 2.705067], [6.95271, 4.02821, 3.323939], [5.68812, 6.158352, 3.841406], [6.95271, 0.704688, 4.472964], [4.42353, 7.332763, 14.467547], [4.42353, 3.095107, 13.490438], [3.15894, 5.159107, 13.942937], [5.68812, 6.926762, 12.363475], [4.42353, 8.973816, 11.868933], [5.68812, 3.618457, 11.425226], [4.42353, 5.651525, 10.679329], [5.68812, 7.741264, 10.023437], [4.42353, 2.33905, 9.601147], [5.68812, 4.428788, 8.945255], [4.42353, 6.461857, 8.199358], [5.68812, 1.106497, 7.755652], [4.42353, 3.153552, 7.26111], [6.95271, 4.921206, 5.681647], [5.68812, 6.985206, 6.134146], [5.68812, 2.74755, 5.157038]]}}, {"cell": "Σ9(221) tilt boundary with one Si", "site": "in place of one Cu, 0.1 Å from site 1, with like sites only 2.53 Å apart, 10 neighbours at 2.33–2.54 Å and the next at 3.50", "energy_from_the_grain_eV": -0.243, "k_mesh": [4, 4, 2], "energy_eV": -630600.7648494303, "stress_GPa": [[0.8713, -0.0, -0.0], [-0.0, -0.5599, 0.0267], [-0.0, 0.0267, -0.0663]], "total_site_moment_bohr_magnetons": 0.0, "start_made_by": "relaxation in the learned potential PET-OMat", "start_angstrom": {"symbols": ["Cu", "Cu", "Cu", "Cu", "Cu", "Cu", "Cu", "Cu", "Cu", "Cu", "Cu", "Cu", "Cu", "Cu", "Cu", "Cu", "Cu", "Cu", "Cu", "Cu", "Cu", "Cu", "Cu", "Cu", "Cu", "Cu", "Cu", "Cu", "Cu", "Cu", "Cu", "Cu", "Cu", "Cu", "Cu", "Cu", "Cu", "Cu", "Cu", "Cu", "Cu", "Cu", "Cu", "Cu", "Cu", "Cu", "Cu", "Cu", "Cu", "Cu", "Cu", "Cu", "Cu", "Cu", "Cu", "Cu", "Cu", "Cu", "Cu", "Cu", "Cu", "Cu", "Si", "Cu", "Cu", "Cu", "Cu", "Cu", "Cu", "Cu", "Cu", "Cu", "Cu", "Cu", "Cu", "Cu", "Cu", "Cu", "Cu", "Cu", "Cu", "Cu", "Cu", "Cu", "Cu", "Cu", "Cu", "Cu", "Cu", "Cu", "Cu", "Cu", "Cu", "Cu", "Cu", "Cu"], "cell": [[7.587539, 0.0, 0.0], [0.0, 7.587539, 0.0], [0.0, 2.402721, 19.598203]], "positions": [[5.689443, 9.379039, 15.158456], [6.953654, 3.926949, 15.788254], [5.689115, 6.058192, 16.305844], [6.953654, 8.138457, 16.926234], [5.688812, 2.658407, 17.551964], [6.953654, 4.787869, 18.123825], [5.689112, 6.882051, 18.71988], [6.953654, 8.983102, 19.322131], [0.632497, 1.118847, 0.315144], [1.895509, 3.215966, 0.921054], [0.630623, 5.313307, 1.512796], [1.895742, 7.44535, 2.093107], [0.63793, 1.953681, 2.723979], [1.891754, 4.044248, 3.327418], [0.619508, 6.173734, 3.838584], [1.914068, 0.724006, 4.528235], [6.953654, 7.335887, 14.470312], [6.953654, 3.095389, 13.492847], [5.688526, 5.15923, 13.948728], [0.632262, 6.923689, 12.367054], [6.953654, 8.967063, 11.874159], [0.634431, 3.609129, 11.42598], [6.953654, 5.643589, 10.689543], [0.63156, 7.728099, 10.023999], [6.953654, 2.337415, 9.612566], [0.633687, 4.420093, 8.958599], [6.953654, 6.446273, 8.205175], [0.613635, 1.114116, 7.770649], [6.953654, 3.167303, 7.265888], [1.891508, 4.942712, 5.713595], [0.622484, 7.002727, 6.138364], [0.631017, 2.773933, 5.159016], [0.630326, 9.379039, 15.158456], [1.89591, 3.926799, 15.786857], [0.630654, 6.058192, 16.305844], [1.895224, 8.1384, 16.926475], [0.630957, 2.658407, 17.551964], [1.895751, 4.788534, 18.121548], [0.630657, 6.882051, 18.71988], [1.89572, 8.983532, 19.325149], [3.159884, 1.118193, 0.31567], [4.42426, 3.215966, 0.921054], [3.159884, 5.316538, 1.521803], [4.424027, 7.44535, 2.093107], [3.159884, 1.958738, 2.7175], [4.428015, 4.044248, 3.327418], [3.159884, 6.171703, 3.861256], [4.405701, 0.724006, 4.528235], [1.896117, 7.336395, 14.469253], [1.895164, 3.09164, 13.493018], [0.631243, 5.15923, 13.948728], [3.159884, 6.926473, 12.359897], [1.89656, 8.970045, 11.864387], [3.159884, 3.610553, 11.426572], [1.895968, 5.651333, 10.676527], [3.159884, 7.734566, 10.002628], [1.903362, 2.315106, 9.589719], [3.159884, 4.407779, 8.966266], [1.89962, 6.439956, 8.169309], [3.159884, 1.067466, 7.661661], [1.894742, 3.148392, 7.268129], [4.428261, 4.942712, 5.713595], [3.159884, 6.925792, 6.125827], [3.159884, 2.800949, 5.151406], [3.159884, 9.379065, 15.159402], [4.423859, 3.926799, 15.786857], [3.159884, 6.058306, 16.304111], [4.424545, 8.1384, 16.926475], [3.159884, 2.658007, 17.552507], [4.424018, 4.788534, 18.121548], [3.159884, 6.88391, 18.72132], [4.424049, 8.983532, 19.325149], [5.687272, 1.118847, 0.315144], [6.953654, 3.212369, 0.926151], [5.689146, 5.313307, 1.512796], [6.953654, 7.448019, 2.079908], [5.681839, 1.953681, 2.723979], [6.953654, 4.039397, 3.326799], [5.700261, 6.173734, 3.838584], [6.953654, 0.727915, 4.481901], [4.423652, 7.336395, 14.469253], [4.424605, 3.09164, 13.493018], [3.159884, 5.16007, 13.941957], [5.687507, 6.923689, 12.367054], [4.423209, 8.970045, 11.864387], [5.685338, 3.609129, 11.42598], [4.423801, 5.651333, 10.676527], [5.688209, 7.728099, 10.023999], [4.416407, 2.315106, 9.589719], [5.686082, 4.420093, 8.958599], [4.420149, 6.439956, 8.169309], [5.706134, 1.114116, 7.770649], [4.425027, 3.148392, 7.268129], [6.953654, 4.932613, 5.687723], [5.697285, 7.002727, 6.138364], [5.688752, 2.773933, 5.159016]]}, "relaxed_by_dft_angstrom": {"symbols": ["Cu", "Cu", "Cu", "Cu", "Cu", "Cu", "Cu", "Cu", "Cu", "Cu", "Cu", "Cu", "Cu", "Cu", "Cu", "Cu", "Cu", "Cu", "Cu", "Cu", "Cu", "Cu", "Cu", "Cu", "Cu", "Cu", "Cu", "Cu", "Cu", "Cu", "Cu", "Cu", "Cu", "Cu", "Cu", "Cu", "Cu", "Cu", "Cu", "Cu", "Cu", "Cu", "Cu", "Cu", "Cu", "Cu", "Cu", "Cu", "Cu", "Cu", "Cu", "Cu", "Cu", "Cu", "Cu", "Cu", "Cu", "Cu", "Cu", "Cu", "Cu", "Cu", "Si", "Cu", "Cu", "Cu", "Cu", "Cu", "Cu", "Cu", "Cu", "Cu", "Cu", "Cu", "Cu", "Cu", "Cu", "Cu", "Cu", "Cu", "Cu", "Cu", "Cu", "Cu", "Cu", "Cu", "Cu", "Cu", "Cu", "Cu", "Cu", "Cu", "Cu", "Cu", "Cu", "Cu"], "cell": [[7.587539, 0.0, 0.0], [0.0, 7.587539, 0.0], [0.0, 2.402721, 19.598203]], "positions": [[5.689367, 9.384146, 15.160318], [6.953654, 3.928106, 15.787931], [5.688481, 6.059243, 16.308173], [6.953654, 8.141041, 16.92624], [5.688893, 2.658387, 17.549771], [6.953654, 4.788884, 18.125296], [5.689451, 6.881258, 18.717816], [6.953654, 8.981244, 19.322935], [0.632208, 1.114455, 0.31175], [1.895771, 3.213397, 0.920721], [0.631487, 5.309795, 1.509947], [1.89549, 7.443352, 2.093523], [0.638022, 1.950619, 2.718619], [1.89274, 4.042172, 3.326696], [0.619803, 6.170784, 3.838895], [1.911789, 0.714581, 4.515614], [6.953654, 7.334629, 14.478055], [6.953654, 3.101805, 13.490324], [5.688726, 5.164902, 13.959545], [0.632216, 6.922942, 12.367577], [6.953654, 8.97104, 11.870613], [0.634084, 3.611782, 11.4176], [6.953654, 5.648119, 10.682064], [0.632106, 7.736241, 10.030865], [6.953654, 2.340401, 9.610405], [0.633486, 4.42313, 8.953276], [6.953654, 6.456349, 8.220168], [0.615137, 1.10736, 7.776118], [6.953654, 3.157371, 7.261347], [1.894856, 4.935118, 5.701261], [0.620955, 6.992357, 6.141721], [0.631784, 2.771656, 5.149099], [0.630402, 9.384146, 15.160318], [1.89526, 3.927878, 15.787228], [0.631288, 6.059243, 16.308173], [1.895012, 8.141079, 16.926448], [0.630875, 2.658387, 17.549771], [1.895626, 4.788688, 18.123113], [0.630318, 6.881258, 18.717816], [1.89583, 8.98264, 19.325627], [3.159884, 1.114512, 0.311491], [4.423998, 3.213397, 0.920721], [3.159884, 5.312869, 1.520049], [4.424279, 7.443352, 2.093523], [3.159884, 1.954657, 2.713318], [4.427029, 4.042172, 3.326696], [3.159884, 6.169586, 3.858795], [4.40798, 0.714581, 4.515614], [1.895521, 7.336302, 14.476502], [1.894583, 3.10027, 13.4915], [0.631043, 5.164902, 13.959545], [3.159884, 6.924546, 12.362822], [1.896192, 8.97445, 11.866547], [3.159884, 3.612785, 11.420207], [1.896884, 5.654426, 10.667708], [3.159884, 7.742023, 10.018123], [1.900751, 2.319937, 9.592534], [3.159884, 4.406966, 8.962385], [1.899482, 6.451634, 8.187458], [3.159884, 1.072473, 7.694349], [1.891433, 3.144185, 7.265064], [4.424912, 4.935118, 5.701261], [3.159884, 6.935554, 6.134571], [3.159884, 2.789576, 5.14744], [3.159884, 9.384076, 15.159498], [4.424509, 3.927878, 15.787228], [3.159884, 6.059503, 16.308805], [4.424757, 8.141079, 16.926448], [3.159884, 2.657461, 17.549058], [4.424143, 4.788688, 18.123113], [3.159884, 6.883917, 18.719746], [4.423939, 8.98264, 19.325627], [5.68756, 1.114455, 0.31175], [6.953654, 3.209604, 0.926362], [5.688281, 5.309795, 1.509947], [6.953654, 7.443766, 2.081131], [5.681746, 1.950619, 2.718619], [6.953654, 4.038993, 3.320838], [5.699966, 6.170784, 3.838895], [6.953654, 0.720245, 4.475308], [4.424248, 7.336302, 14.476502], [4.425185, 3.10027, 13.4915], [3.159884, 5.165927, 13.958107], [5.687553, 6.922942, 12.367577], [4.423576, 8.97445, 11.866547], [5.685685, 3.611782, 11.4176], [4.422884, 5.654426, 10.667708], [5.687663, 7.736241, 10.030865], [4.419018, 2.319937, 9.592534], [5.686282, 4.42313, 8.953276], [4.420286, 6.451634, 8.187458], [5.704632, 1.10736, 7.776118], [4.428336, 3.144185, 7.265064], [6.953654, 4.922738, 5.673784], [5.698814, 6.992357, 6.141721], [5.687985, 2.771656, 5.149099]]}}, {"cell": "Σ9(221) tilt boundary with one Si", "site": "in place of one Cu, 0.1 Å from site 7, with like sites only 2.47 Å apart, 11 neighbours at 2.43–2.55 Å and the next at 3.48", "energy_from_the_grain_eV": -0.108, "k_mesh": [4, 4, 2], "energy_eV": -630600.6285484183, "stress_GPa": [[0.8889, -0.0, -0.0], [-0.0, -0.348, -0.0327], [-0.0, -0.0327, -0.3035]], "total_site_moment_bohr_magnetons": 0.0, "start_made_by": "relaxation in the learned potential PET-OMat", "start_angstrom": {"symbols": ["Cu", "Cu", "Cu", "Cu", "Cu", "Cu", "Cu", "Cu", "Cu", "Cu", "Cu", "Cu", "Cu", "Cu", "Cu", "Cu", "Cu", "Cu", "Cu", "Cu", "Cu", "Cu", "Cu", "Cu", "Cu", "Cu", "Cu", "Cu", "Cu", "Cu", "Cu", "Cu", "Cu", "Cu", "Cu", "Cu", "Cu", "Cu", "Cu", "Cu", "Cu", "Cu", "Cu", "Cu", "Cu", "Cu", "Cu", "Cu", "Cu", "Cu", "Cu", "Cu", "Cu", "Cu", "Cu", "Cu", "Cu", "Si", "Cu", "Cu", "Cu", "Cu", "Cu", "Cu", "Cu", "Cu", "Cu", "Cu", "Cu", "Cu", "Cu", "Cu", "Cu", "Cu", "Cu", "Cu", "Cu", "Cu", "Cu", "Cu", "Cu", "Cu", "Cu", "Cu", "Cu", "Cu", "Cu", "Cu", "Cu", "Cu", "Cu", "Cu", "Cu", "Cu", "Cu", "Cu"], "cell": [[7.587539, 0.0, 0.0], [0.0, 7.587539, 0.0], [0.0, 2.402721, 19.598203]], "positions": [[5.688125, 9.36497, 15.168331], [6.953654, 3.91978, 15.787057], [5.689198, 6.044911, 16.301921], [6.953654, 8.123383, 16.931382], [5.68938, 2.646873, 17.550687], [6.953654, 4.777146, 18.119971], [5.689224, 6.867748, 18.718789], [6.953654, 8.969154, 19.322712], [0.630248, 1.106863, 0.309027], [1.895367, 3.201444, 0.916339], [0.629727, 5.296499, 1.513172], [1.893753, 7.430876, 2.07529], [0.630075, 1.948478, 2.712141], [1.895272, 4.019877, 3.322447], [0.626776, 6.163303, 3.837157], [1.893876, 0.706777, 4.468545], [6.953654, 7.325141, 14.47662], [6.953654, 3.073359, 13.512377], [5.689837, 5.151933, 13.930582], [0.6341, 6.94748, 12.373118], [6.953654, 8.982043, 11.859578], [0.620289, 3.635888, 11.457957], [6.953654, 5.68213, 10.702213], [0.63564, 7.756862, 10.010333], [6.953654, 2.346556, 9.604489], [0.624022, 4.44988, 8.984729], [6.953654, 6.481881, 8.20127], [0.642768, 1.131245, 7.736933], [6.953654, 3.183901, 7.284707], [1.8908, 4.928755, 5.639283], [0.631338, 6.992337, 6.134289], [0.636361, 2.739775, 5.193669], [0.631644, 9.36497, 15.168331], [1.894642, 3.919612, 15.785566], [0.630571, 6.044911, 16.301921], [1.895338, 8.12386, 16.930402], [0.630389, 2.646873, 17.550687], [1.895257, 4.776222, 18.118665], [0.630545, 6.867748, 18.718789], [1.894696, 8.969026, 19.320402], [3.159885, 1.105015, 0.307228], [4.424403, 3.201444, 0.916339], [3.159885, 5.296146, 1.505671], [4.426016, 7.430876, 2.07529], [3.159885, 1.945244, 2.708918], [4.424497, 4.019877, 3.322447], [3.159885, 6.16209, 3.824165], [4.425893, 0.706777, 4.468545], [1.894896, 7.323951, 14.4798], [1.89666, 3.079504, 13.504693], [0.629933, 5.151933, 13.930582], [3.159885, 6.951738, 12.375573], [1.893255, 8.986012, 11.858819], [3.159885, 3.636237, 11.44359], [1.900348, 5.674734, 10.693716], [3.159885, 7.773932, 10.01027], [1.896835, 2.359681, 9.602474], [3.159885, 4.445759, 9.019186], [1.908081, 6.4311, 8.18596], [3.159885, 1.122061, 7.717923], [1.910824, 3.236112, 7.298695], [4.42897, 4.928755, 5.639283], [3.159885, 6.988109, 6.116213], [3.159885, 2.739263, 5.185247], [3.159885, 9.365256, 15.164724], [4.425128, 3.919612, 15.785566], [3.159885, 6.044109, 16.301405], [4.424431, 8.12386, 16.930402], [3.159885, 2.64666, 17.548517], [4.424512, 4.776222, 18.118665], [3.159885, 6.867381, 18.715771], [4.425073, 8.969026, 19.320402], [5.689521, 1.106863, 0.309027], [6.953654, 3.203315, 0.921292], [5.690042, 5.296499, 1.513172], [6.953654, 7.43269, 2.078904], [5.689694, 1.948478, 2.712141], [6.953654, 4.021595, 3.341312], [5.692993, 6.163303, 3.837157], [6.953654, 0.711721, 4.476362], [4.424873, 7.323951, 14.4798], [4.42311, 3.079504, 13.504693], [3.159885, 5.153358, 13.931395], [5.685669, 6.94748, 12.373118], [4.426514, 8.986012, 11.858819], [5.69948, 3.635888, 11.457957], [4.419421, 5.674734, 10.693716], [5.684129, 7.756862, 10.010333], [4.422934, 2.359681, 9.602474], [5.695747, 4.44988, 8.984729], [4.411688, 6.4311, 8.18596], [5.677001, 1.131245, 7.736933], [4.408945, 3.236112, 7.298695], [6.953654, 4.927774, 5.684926], [5.688431, 6.992337, 6.134289], [5.683409, 2.739775, 5.193669]]}, "relaxed_by_dft_angstrom": {"symbols": ["Cu", "Cu", "Cu", "Cu", "Cu", "Cu", "Cu", "Cu", "Cu", "Cu", "Cu", "Cu", "Cu", "Cu", "Cu", "Cu", "Cu", "Cu", "Cu", "Cu", "Cu", "Cu", "Cu", "Cu", "Cu", "Cu", "Cu", "Cu", "Cu", "Cu", "Cu", "Cu", "Cu", "Cu", "Cu", "Cu", "Cu", "Cu", "Cu", "Cu", "Cu", "Cu", "Cu", "Cu", "Cu", "Cu", "Cu", "Cu", "Cu", "Cu", "Cu", "Cu", "Cu", "Cu", "Cu", "Cu", "Cu", "Si", "Cu", "Cu", "Cu", "Cu", "Cu", "Cu", "Cu", "Cu", "Cu", "Cu", "Cu", "Cu", "Cu", "Cu", "Cu", "Cu", "Cu", "Cu", "Cu", "Cu", "Cu", "Cu", "Cu", "Cu", "Cu", "Cu", "Cu", "Cu", "Cu", "Cu", "Cu", "Cu", "Cu", "Cu", "Cu", "Cu", "Cu", "Cu"], "cell": [[7.587539, 0.0, 0.0], [0.0, 7.587539, 0.0], [0.0, 2.402721, 19.598203]], "positions": [[5.688126, 9.371543, 15.167104], [6.953654, 3.921199, 15.78605], [5.689276, 6.045192, 16.307015], [6.953654, 8.127457, 16.929428], [5.689232, 2.648445, 17.548043], [6.953654, 4.777171, 18.123232], [5.688695, 6.868857, 18.716735], [6.953654, 8.970832, 19.323001], [0.630843, 1.104186, 0.309083], [1.895389, 3.198707, 0.917569], [0.629699, 5.294553, 1.510831], [1.893262, 7.426446, 2.077982], [0.630296, 1.94318, 2.712682], [1.895001, 4.019584, 3.317958], [0.625212, 6.160249, 3.840594], [1.892137, 0.698977, 4.468311], [6.953654, 7.323314, 14.485552], [6.953654, 3.084969, 13.508558], [5.690995, 5.159079, 13.940062], [0.632556, 6.951829, 12.374268], [6.953654, 8.992173, 11.856931], [0.617294, 3.6396, 11.445419], [6.953654, 5.69054, 10.689487], [0.636921, 7.767198, 10.020436], [6.953654, 2.34849, 9.600995], [0.626557, 4.448008, 8.974438], [6.953654, 6.487972, 8.217801], [0.644478, 1.119016, 7.749143], [6.953654, 3.163665, 7.28075], [1.892368, 4.921806, 5.635598], [0.631625, 6.981598, 6.141466], [0.636694, 2.743104, 5.180417], [0.631643, 9.371543, 15.167104], [1.893882, 3.921093, 15.78292], [0.630493, 6.045192, 16.307015], [1.89578, 8.128744, 16.928318], [0.630538, 2.648445, 17.548043], [1.895516, 4.776332, 18.120486], [0.631074, 6.868857, 18.716735], [1.894879, 8.970375, 19.320097], [3.159885, 1.101417, 0.30588], [4.42438, 3.198707, 0.917569], [3.159885, 5.29428, 1.50201], [4.426507, 7.426446, 2.077982], [3.159885, 1.937692, 2.707228], [4.424768, 4.019584, 3.317958], [3.159885, 6.159089, 3.826571], [4.427632, 0.698977, 4.468311], [1.894541, 7.322013, 14.488854], [1.895407, 3.090267, 13.4977], [0.628774, 5.159079, 13.940062], [3.159885, 6.956371, 12.378596], [1.894179, 8.994127, 11.854605], [3.159885, 3.640135, 11.432004], [1.89895, 5.680216, 10.691579], [3.159885, 7.779984, 10.020826], [1.896936, 2.360873, 9.600784], [3.159885, 4.444984, 9.014644], [1.907211, 6.443204, 8.205035], [3.159885, 1.109363, 7.733693], [1.910203, 3.215417, 7.291457], [4.427401, 4.921806, 5.635598], [3.159885, 6.983689, 6.119957], [3.159885, 2.740476, 5.166805], [3.159885, 9.371922, 15.16029], [4.425887, 3.921093, 15.78292], [3.159885, 6.043964, 16.303352], [4.423989, 8.128744, 16.928318], [3.159885, 2.64833, 17.543686], [4.424253, 4.776332, 18.120486], [3.159885, 6.867586, 18.712402], [4.424891, 8.970375, 19.320097], [5.688926, 1.104186, 0.309083], [6.953654, 3.201857, 0.92267], [5.69007, 5.294553, 1.510831], [6.953654, 7.430751, 2.081841], [5.689474, 1.94318, 2.712682], [6.953654, 4.020711, 3.337904], [5.694557, 6.160249, 3.840594], [6.953654, 0.705116, 4.479373], [4.425228, 7.322013, 14.488854], [4.424362, 3.090267, 13.4977], [3.159885, 5.158947, 13.938961], [5.687213, 6.951829, 12.374268], [4.42559, 8.994127, 11.854605], [5.702475, 3.6396, 11.445419], [4.420819, 5.680216, 10.691579], [5.682848, 7.767198, 10.020436], [4.422833, 2.360873, 9.600784], [5.693212, 4.448008, 8.974438], [4.412558, 6.443204, 8.205035], [5.675291, 1.119016, 7.749143], [4.409567, 3.215417, 7.291457], [6.953654, 4.917018, 5.684372], [5.688144, 6.981598, 6.141466], [5.683076, 2.743104, 5.180417]]}}, {"cell": "Σ9(221) tilt boundary with one Si", "site": "in place of one Cu, 0.1 Å from site 5, with like sites only 2.53 Å apart, 11 neighbours at 2.46–2.54 Å and the next at 3.23", "energy_from_the_grain_eV": -0.097, "k_mesh": [4, 4, 2], "energy_eV": -630600.6186722901, "stress_GPa": [[0.8639, -0.0, -0.0], [-0.0, -0.5658, 0.1529], [-0.0, 0.1529, -0.1722]], "total_site_moment_bohr_magnetons": 0.0, "start_made_by": "relaxation in the learned potential PET-OMat", "start_angstrom": {"symbols": ["Cu", "Cu", "Cu", "Cu", "Cu", "Cu", "Cu", "Cu", "Cu", "Cu", "Cu", "Cu", "Cu", "Cu", "Cu", "Cu", "Cu", "Cu", "Cu", "Cu", "Cu", "Cu", "Cu", "Cu", "Cu", "Cu", "Cu", "Cu", "Cu", "Cu", "Cu", "Cu", "Cu", "Cu", "Cu", "Cu", "Cu", "Cu", "Cu", "Cu", "Cu", "Cu", "Cu", "Cu", "Cu", "Cu", "Cu", "Cu", "Cu", "Cu", "Cu", "Cu", "Cu", "Cu", "Cu", "Cu", "Cu", "Cu", "Cu", "Cu", "Cu", "Cu", "Cu", "Cu", "Cu", "Cu", "Cu", "Cu", "Cu", "Cu", "Cu", "Cu", "Cu", "Cu", "Cu", "Cu", "Cu", "Cu", "Cu", "Cu", "Cu", "Cu", "Cu", "Cu", "Cu", "Cu", "Cu", "Cu", "Cu", "Cu", "Cu", "Cu", "Cu", "Cu", "Cu", "Si"], "cell": [[7.587539, 0.0, 0.0], [0.0, 7.587539, 0.0], [0.0, 2.402721, 19.598203]], "positions": [[5.689064, 9.384632, 15.157054], [6.953773, 3.929159, 15.793709], [5.689064, 6.070111, 16.304275], [6.9535, 8.149686, 16.921567], [5.689064, 2.668877, 17.557447], [6.953228, 4.801231, 18.121587], [5.689064, 6.898958, 18.71469], [6.953744, 8.998361, 19.324096], [0.631368, 1.132616, 0.312508], [1.895295, 3.240745, 0.910388], [0.627537, 5.333588, 1.515947], [1.895295, 7.454047, 2.086558], [0.640753, 1.975798, 2.696715], [1.895295, 4.077572, 3.317151], [0.626432, 6.199597, 3.857179], [1.895295, 0.73579, 4.483443], [6.954252, 7.343562, 14.455274], [6.953975, 3.097155, 13.493089], [5.689064, 5.155189, 13.968371], [0.631427, 6.881106, 12.352291], [6.953901, 8.945424, 11.895199], [0.630854, 3.589543, 11.423833], [6.954226, 5.605969, 10.659325], [0.631237, 7.709625, 10.042287], [6.954922, 2.313886, 9.612204], [0.624358, 4.380498, 8.907362], [6.956999, 6.425483, 8.203202], [0.636777, 1.07154, 7.799762], [6.936373, 3.070235, 7.216556], [1.895295, 4.937777, 5.71195], [0.630315, 7.00144, 6.140611], [0.631636, 2.79605, 5.124245], [0.63098, 9.383769, 15.156083], [1.895295, 3.929577, 15.792111], [0.630591, 6.069633, 16.302619], [1.895295, 8.148279, 16.921704], [0.630686, 2.667044, 17.553661], [1.895295, 4.801519, 18.119521], [0.629452, 6.898866, 18.714467], [1.895295, 8.995144, 19.323577], [3.159221, 1.132616, 0.312508], [4.424042, 3.236743, 0.915635], [3.163052, 5.333588, 1.515947], [4.423465, 7.464405, 2.094325], [3.149836, 1.975798, 2.696715], [4.429158, 4.076621, 3.326058], [3.164157, 6.199597, 3.857179], [4.437475, 0.768398, 4.518877], [1.895295, 7.343711, 14.453199], [1.895295, 3.096448, 13.492442], [0.630817, 5.156509, 13.964101], [3.159163, 6.881106, 12.352291], [1.895295, 8.945, 11.893648], [3.159736, 3.589543, 11.423833], [1.895295, 5.606272, 10.651116], [3.159352, 7.709625, 10.042287], [1.895295, 2.316154, 9.615586], [3.166232, 4.380498, 8.907362], [1.895295, 6.42599, 8.197376], [3.153813, 1.07154, 7.799762], [1.895295, 3.100732, 7.240367], [4.42233, 4.93535, 5.718058], [3.160275, 7.00144, 6.140611], [3.158953, 2.79605, 5.124245], [3.159609, 9.383769, 15.156083], [4.424355, 3.929159, 15.793709], [3.159998, 6.069633, 16.302619], [4.424628, 8.149686, 16.921567], [3.159904, 2.667044, 17.553661], [4.4249, 4.801231, 18.121587], [3.161137, 6.898866, 18.714467], [4.424384, 8.998361, 19.324096], [5.689064, 1.135941, 0.322807], [6.954086, 3.236743, 0.915635], [5.689064, 5.338366, 1.511295], [6.954663, 7.464405, 2.094325], [5.689064, 1.985306, 2.719758], [6.94897, 4.076621, 3.326058], [5.689064, 6.210977, 3.856672], [6.940653, 0.768398, 4.518877], [4.423877, 7.343562, 14.455274], [4.424153, 3.097155, 13.493089], [3.159772, 5.156509, 13.964101], [5.689064, 6.879475, 12.360047], [4.424227, 8.945424, 11.895199], [5.689064, 3.587694, 11.424279], [4.423903, 5.605969, 10.659325], [5.689064, 7.702723, 10.058628], [4.423206, 2.313886, 9.612204], [5.689064, 4.382497, 8.913787], [4.421129, 6.425483, 8.203202], [5.689064, 1.044244, 7.830389], [4.441755, 3.070235, 7.216556], [6.955799, 4.93535, 5.718058], [5.689064, 6.987208, 6.153795], [5.689064, 2.82434, 5.120525]]}, "relaxed_by_dft_angstrom": {"symbols": ["Cu", "Cu", "Cu", "Cu", "Cu", "Cu", "Cu", "Cu", "Cu", "Cu", "Cu", "Cu", "Cu", "Cu", "Cu", "Cu", "Cu", "Cu", "Cu", "Cu", "Cu", "Cu", "Cu", "Cu", "Cu", "Cu", "Cu", "Cu", "Cu", "Cu", "Cu", "Cu", "Cu", "Cu", "Cu", "Cu", "Cu", "Cu", "Cu", "Cu", "Cu", "Cu", "Cu", "Cu", "Cu", "Cu", "Cu", "Cu", "Cu", "Cu", "Cu", "Cu", "Cu", "Cu", "Cu", "Cu", "Cu", "Cu", "Cu", "Cu", "Cu", "Cu", "Cu", "Cu", "Cu", "Cu", "Cu", "Cu", "Cu", "Cu", "Cu", "Cu", "Cu", "Cu", "Cu", "Cu", "Cu", "Cu", "Cu", "Cu", "Cu", "Cu", "Cu", "Cu", "Cu", "Cu", "Cu", "Cu", "Cu", "Cu", "Cu", "Cu", "Cu", "Cu", "Cu", "Si"], "cell": [[7.587539, 0.0, 0.0], [0.0, 7.587539, 0.0], [0.0, 2.402721, 19.598203]], "positions": [[5.689064, 9.393085, 15.157486], [6.954125, 3.930207, 15.793457], [5.689064, 6.071088, 16.307526], [6.953321, 8.154655, 16.920894], [5.689064, 2.671396, 17.556555], [6.953359, 4.802294, 18.124913], [5.689064, 6.900061, 18.71247], [6.953527, 8.999691, 19.324992], [0.631714, 1.131489, 0.310668], [1.895295, 3.238113, 0.912619], [0.626555, 5.331374, 1.512073], [1.895295, 7.454706, 2.087231], [0.641891, 1.974024, 2.696356], [1.895295, 4.078587, 3.314569], [0.625172, 6.198844, 3.855134], [1.895295, 0.727659, 4.480287], [6.954058, 7.346005, 14.463484], [6.954257, 3.107114, 13.487274], [5.689064, 5.162568, 13.978305], [0.63165, 6.884448, 12.356633], [6.954383, 8.950025, 11.889099], [0.630914, 3.584534, 11.411207], [6.954538, 5.608225, 10.661313], [0.631382, 7.710359, 10.046152], [6.953963, 2.309168, 9.605132], [0.625181, 4.37941, 8.91427], [6.95726, 6.425861, 8.211453], [0.636349, 1.066089, 7.801792], [6.9407, 3.075893, 7.218705], [1.895295, 4.928298, 5.698196], [0.631303, 6.991106, 6.143733], [0.632446, 2.79128, 5.119449], [0.630549, 9.39159, 15.155372], [1.895295, 3.931151, 15.793369], [0.630345, 6.071683, 16.307859], [1.895295, 8.15392, 16.921851], [0.630905, 2.667673, 17.551792], [1.895295, 4.802719, 18.122297], [0.629113, 6.899244, 18.713003], [1.895295, 8.995911, 19.326227], [3.158875, 1.131489, 0.310668], [4.425575, 3.235441, 0.9208], [3.164034, 5.331374, 1.512073], [4.42344, 7.465343, 2.096418], [3.148699, 1.974024, 2.696356], [4.42987, 4.073692, 3.325204], [3.165417, 6.198844, 3.855134], [4.436308, 0.759246, 4.514018], [1.895295, 7.34489, 14.463049], [1.895295, 3.107447, 13.488374], [0.630529, 5.164598, 13.978708], [3.158939, 6.884448, 12.356633], [1.895295, 8.949464, 11.890998], [3.159675, 3.584534, 11.411207], [1.895295, 5.606542, 10.654319], [3.159207, 7.710359, 10.046152], [1.895295, 2.310737, 9.61064], [3.165408, 4.37941, 8.91427], [1.895295, 6.428601, 8.209135], [3.154241, 1.066089, 7.801792], [1.895295, 3.099462, 7.241796], [4.420227, 4.928839, 5.699814], [3.159286, 6.991106, 6.143733], [3.158143, 2.79128, 5.119449], [3.16004, 9.39159, 15.155372], [4.424003, 3.930207, 15.793457], [3.160245, 6.071683, 16.307859], [4.424807, 8.154655, 16.920894], [3.159684, 2.667673, 17.551792], [4.424769, 4.802294, 18.124913], [3.161477, 6.899244, 18.713003], [4.424602, 8.999691, 19.324992], [5.689064, 1.134045, 0.32325], [6.952554, 3.235441, 0.9208], [5.689064, 5.336257, 1.50915], [6.954688, 7.465343, 2.096418], [5.689064, 1.982471, 2.722931], [6.948259, 4.073692, 3.325204], [5.689064, 6.209069, 3.855074], [6.94182, 0.759246, 4.514018], [4.42407, 7.346005, 14.463484], [4.423871, 3.107114, 13.487274], [3.160061, 5.164598, 13.978708], [5.689064, 6.884871, 12.361356], [4.423746, 8.950025, 11.889099], [5.689064, 3.582508, 11.410637], [4.423591, 5.608225, 10.661313], [5.689064, 7.705615, 10.05668], [4.424165, 2.309168, 9.605132], [5.689064, 4.381326, 8.92117], [4.420869, 6.425861, 8.211453], [5.689064, 1.045221, 7.823805], [4.437428, 3.075893, 7.218705], [6.957902, 4.928839, 5.699814], [5.689064, 6.976143, 6.155696], [5.689064, 2.816259, 5.119432]]}}, {"cell": "clean Σ5(100) twist boundary", "dft_version": "0.2.0", "k_mesh": [4, 4, 2], "energy_eV": -663116.5369925527, "stress_GPa": [[1.9178, -0.0, -0.0], [-0.0, 1.9178, -0.0], [-0.0, -0.0, 0.3681]], "total_site_moment_bohr_magnetons": 0.0, "start_made_by": "relaxation in the learned potential PET-OMat", "start_angstrom": {"symbols": ["Cu", "Cu", "Cu", "Cu", "Cu", "Cu", "Cu", "Cu", "Cu", "Cu", "Cu", "Cu", "Cu", "Cu", "Cu", "Cu", "Cu", "Cu", "Cu", "Cu", "Cu", "Cu", "Cu", "Cu", "Cu", "Cu", "Cu", "Cu", "Cu", "Cu", "Cu", "Cu", "Cu", "Cu", "Cu", "Cu", "Cu", "Cu", "Cu", "Cu", "Cu", "Cu", "Cu", "Cu", "Cu", "Cu", "Cu", "Cu", "Cu", "Cu", "Cu", "Cu", "Cu", "Cu", "Cu", "Cu", "Cu", "Cu", "Cu", "Cu", "Cu", "Cu", "Cu", "Cu", "Cu", "Cu", "Cu", "Cu", "Cu", "Cu", "Cu", "Cu", "Cu", "Cu", "Cu", "Cu", "Cu", "Cu", "Cu", "Cu", "Cu", "Cu", "Cu", "Cu", "Cu", "Cu", "Cu", "Cu", "Cu", "Cu", "Cu", "Cu", "Cu", "Cu", "Cu", "Cu", "Cu", "Cu", "Cu", "Cu"], "cell": [[7.587539, -2.52918, 0.0], [2.52918, 7.587539, 0.0], [0.0, 0.0, 18.470154]], "positions": [[7.261656, 2.404228, 14.941692], [2.287667, 2.34322, 14.941692], [2.275986, 4.945088, 14.718425], [9.851844, 5.017777, 14.941692], [7.407034, -0.10159, 14.941692], [8.618643, 3.662441, 16.676034], [3.520868, 3.698556, 16.676034], [6.051698, 1.131611, 16.676034], [1.011396, 1.151319, 16.74681], [8.616992, 1.171027, 16.676034], [9.851674, 4.936952, 0.010568], [7.326209, -0.10142, 0.010568], [7.342481, 2.404058, 0.010568], [2.287837, 2.424045, 0.010568], [2.275986, 4.945088, 0.010568], [1.011396, 1.151319, 1.74448], [8.616992, 1.171027, 1.815255], [8.618643, 3.662441, 1.815255], [3.520868, 3.698556, 1.815255], [6.051698, 1.131611, 1.815255], [2.287667, 2.34322, 3.549598], [2.275986, 4.945088, 3.772865], [4.793484, 2.488598, 3.549598], [7.407034, -0.10159, 3.549598], [7.261656, 2.404228, 3.549598], [8.144241, 2.110033, 12.784675], [2.581862, 3.225805, 12.784675], [9.557648, 4.135192, 12.784675], [6.524449, 0.192605, 12.784675], [1.011396, 1.151319, 13.007942], [2.275986, 4.945088, 10.979556], [4.32593, 3.430202, 11.050332], [6.320052, 1.936674, 11.050332], [8.348638, 0.365964, 11.050332], [7.81358, 3.930795, 11.050332], [6.58921, 0.144246, 9.245645], [1.011396, 1.151319, 9.245645], [8.07948, 2.158392, 9.245645], [2.533503, 3.161043, 9.245645], [9.606008, 4.199954, 9.245645], [8.348638, 0.365964, 7.440958], [2.755221, 1.401616, 7.440958], [2.275986, 4.945088, 7.511734], [4.32593, 3.430202, 7.440958], [6.320052, 1.936674, 7.440958], [2.581862, 3.225805, 5.706615], [9.557648, 4.135192, 5.706615], [6.524449, 0.192605, 5.706615], [1.011396, 1.151319, 5.483348], [8.144241, 2.110033, 5.706615], [2.203297, -0.124952, 14.941692], [7.346026, 4.872399, 14.941692], [4.805165, -0.113271, 14.718425], [4.793484, 2.488598, 14.941692], [4.877854, 4.956769, 14.941692], [3.560284, 1.133261, 16.676034], [6.050047, -1.359803, 16.676034], [3.522518, 6.18997, 16.676034], [6.069755, 3.680498, 16.74681], [6.087813, 6.229386, 16.676034], [4.793315, 2.407773, 0.010568], [4.797029, 4.956939, 0.010568], [2.284122, -0.125121, 0.010568], [7.346196, 4.953224, 0.010568], [4.805165, -0.113271, 0.010568], [6.069755, 3.680498, 1.74448], [6.087813, 6.229386, 1.815255], [3.560284, 1.133261, 1.815255], [6.050047, -1.359803, 1.815255], [3.522518, 6.18997, 1.815255], [7.346026, 4.872399, 3.549598], [4.805165, -0.113271, 3.772865], [9.851844, 5.017777, 3.549598], [4.877854, 4.956769, 3.549598], [2.203297, -0.124952, 3.549598], [3.085882, -0.419147, 12.784675], [7.640221, 5.754985, 12.784675], [4.499289, 1.606012, 12.784675], [3.995269, 5.250964, 12.784675], [6.069755, 3.680498, 13.007942], [4.805165, -0.113271, 10.979556], [6.85511, -1.628157, 11.050332], [3.790872, 6.995033, 11.050332], [5.819459, 5.424323, 11.050332], [2.755221, 1.401616, 11.050332], [4.060031, 5.202605, 9.245645], [6.069755, 3.680498, 9.245645], [3.021121, -0.370788, 9.245645], [7.591862, 5.690223, 9.245645], [4.547649, 1.670774, 9.245645], [5.819459, 5.424323, 7.440958], [7.81358, 3.930795, 7.440958], [4.805165, -0.113271, 7.511734], [6.85511, -1.628157, 7.440958], [3.790872, 6.995033, 7.440958], [7.640221, 5.754985, 5.706615], [4.499289, 1.606012, 5.706615], [3.995269, 5.250964, 5.706615], [6.069755, 3.680498, 5.483348], [3.085882, -0.419147, 5.706615]]}, "relaxed_by_dft_angstrom": {"symbols": ["Cu", "Cu", "Cu", "Cu", "Cu", "Cu", "Cu", "Cu", "Cu", "Cu", "Cu", "Cu", "Cu", "Cu", "Cu", "Cu", "Cu", "Cu", "Cu", "Cu", "Cu", "Cu", "Cu", "Cu", "Cu", "Cu", "Cu", "Cu", "Cu", "Cu", "Cu", "Cu", "Cu", "Cu", "Cu", "Cu", "Cu", "Cu", "Cu", "Cu", "Cu", "Cu", "Cu", "Cu", "Cu", "Cu", "Cu", "Cu", "Cu", "Cu", "Cu", "Cu", "Cu", "Cu", "Cu", "Cu", "Cu", "Cu", "Cu", "Cu", "Cu", "Cu", "Cu", "Cu", "Cu", "Cu", "Cu", "Cu", "Cu", "Cu", "Cu", "Cu", "Cu", "Cu", "Cu", "Cu", "Cu", "Cu", "Cu", "Cu", "Cu", "Cu", "Cu", "Cu", "Cu", "Cu", "Cu", "Cu", "Cu", "Cu", "Cu", "Cu", "Cu", "Cu", "Cu", "Cu", "Cu", "Cu", "Cu", "Cu"], "cell": [[7.587539, -2.52918, 0.0], [2.52918, 7.587539, 0.0], [0.0, 0.0, 18.470154]], "positions": [[7.261656, 2.404228, 14.941692], [2.287667, 2.34322, 14.941692], [2.275986, 4.945088, 14.718425], [9.851844, 5.017777, 14.941692], [7.407034, -0.10159, 14.941692], [8.618643, 3.662441, 16.676035], [3.520868, 3.698556, 16.676035], [6.051698, 1.131611, 16.676035], [1.011396, 1.151319, 16.74681], [8.616992, 1.171027, 16.676035], [9.851674, 4.936952, 0.010568], [7.326209, -0.10142, 0.010568], [7.342481, 2.404058, 0.010568], [2.287836, 2.424045, 0.010568], [2.275986, 4.945088, 0.010568], [1.011396, 1.151319, 1.744479], [8.616992, 1.171027, 1.815255], [8.618643, 3.662441, 1.815255], [3.520868, 3.698556, 1.815255], [6.051698, 1.131611, 1.815255], [2.287667, 2.34322, 3.549598], [2.275986, 4.945088, 3.772865], [4.793484, 2.488598, 3.549598], [7.407034, -0.10159, 3.549598], [7.261656, 2.404228, 3.549598], [8.144241, 2.110032, 12.784675], [2.581862, 3.225805, 12.784675], [9.557649, 4.135192, 12.784675], [6.524449, 0.192605, 12.784675], [1.011396, 1.151319, 13.007942], [2.275986, 4.945088, 10.979556], [4.32593, 3.430202, 11.050332], [6.320052, 1.936674, 11.050332], [8.348638, 0.365964, 11.050332], [7.81358, 3.930795, 11.050332], [6.58921, 0.144246, 9.245645], [1.011396, 1.151319, 9.245645], [8.07948, 2.158392, 9.245645], [2.533503, 3.161043, 9.245645], [9.606008, 4.199954, 9.245645], [8.348638, 0.365964, 7.440958], [2.755221, 1.401616, 7.440958], [2.275986, 4.945088, 7.511733], [4.32593, 3.430202, 7.440958], [6.320052, 1.936674, 7.440958], [2.581862, 3.225805, 5.706615], [9.557649, 4.135192, 5.706615], [6.524449, 0.192605, 5.706615], [1.011396, 1.151319, 5.483348], [8.144241, 2.110032, 5.706615], [2.203297, -0.124952, 14.941692], [7.346026, 4.872399, 14.941692], [4.805165, -0.113271, 14.718425], [4.793484, 2.488598, 14.941692], [4.877854, 4.956769, 14.941692], [3.560283, 1.133261, 16.676035], [6.050047, -1.359803, 16.676035], [3.522518, 6.18997, 16.676035], [6.069755, 3.680498, 16.74681], [6.087813, 6.229386, 16.676035], [4.793315, 2.407773, 0.010568], [4.797029, 4.956939, 0.010568], [2.284122, -0.125122, 0.010568], [7.346196, 4.953224, 0.010568], [4.805165, -0.113271, 0.010568], [6.069755, 3.680498, 1.744479], [6.087813, 6.229386, 1.815255], [3.560283, 1.133261, 1.815255], [6.050047, -1.359803, 1.815255], [3.522518, 6.18997, 1.815255], [7.346026, 4.872399, 3.549598], [4.805165, -0.113271, 3.772865], [9.851844, 5.017777, 3.549598], [4.877854, 4.956769, 3.549598], [2.203297, -0.124952, 3.549598], [3.085882, -0.419147, 12.784675], [7.640221, 5.754985, 12.784675], [4.499289, 1.606012, 12.784675], [3.995269, 5.250964, 12.784675], [6.069755, 3.680498, 13.007942], [4.805165, -0.113271, 10.979556], [6.85511, -1.628158, 11.050332], [3.790872, 6.995033, 11.050332], [5.819459, 5.424323, 11.050332], [2.755221, 1.401616, 11.050332], [4.060031, 5.202605, 9.245645], [6.069755, 3.680498, 9.245645], [3.02112, -0.370788, 9.245645], [7.591862, 5.690223, 9.245645], [4.547648, 1.670774, 9.245645], [5.819459, 5.424323, 7.440958], [7.81358, 3.930795, 7.440958], [4.805165, -0.113271, 7.511733], [6.85511, -1.628158, 7.440958], [3.790872, 6.995033, 7.440958], [7.640221, 5.754985, 5.706615], [4.499289, 1.606012, 5.706615], [3.995269, 5.250964, 5.706615], [6.069755, 3.680498, 5.483348], [3.085882, -0.419147, 5.706615]]}}, {"cell": "Σ5(100) twist boundary with one Si", "site": "in place of one Cu, 0.1 Å from site 1, with like sites only 2.35 Å apart, 10 neighbours at 2.31–2.69 Å and the next at 3.39", "energy_from_the_grain_eV": -0.206, "k_mesh": [4, 4, 2], "energy_eV": -657124.864164658, "stress_GPa": [[1.8449, 0.0388, -0.0911], [0.0388, 1.8948, 0.1209], [-0.0911, 0.1209, 0.2166]], "total_site_moment_bohr_magnetons": 0.0, "start_made_by": "relaxation in the learned potential PET-OMat", "start_angstrom": {"symbols": ["Cu", "Cu", "Cu", "Cu", "Cu", "Cu", "Cu", "Cu", "Cu", "Cu", "Cu", "Cu", "Cu", "Cu", "Cu", "Cu", "Cu", "Cu", "Cu", "Cu", "Cu", "Cu", "Cu", "Cu", "Cu", "Cu", "Cu", "Cu", "Cu", "Cu", "Cu", "Cu", "Cu", "Cu", "Cu", "Cu", "Cu", "Cu", "Cu", "Cu", "Cu", "Cu", "Cu", "Cu", "Cu", "Cu", "Cu", "Cu", "Cu", "Cu", "Cu", "Cu", "Cu", "Si", "Cu", "Cu", "Cu", "Cu", "Cu", "Cu", "Cu", "Cu", "Cu", "Cu", "Cu", "Cu", "Cu", "Cu", "Cu", "Cu", "Cu", "Cu", "Cu", "Cu", "Cu", "Cu", "Cu", "Cu", "Cu", "Cu", "Cu", "Cu", "Cu", "Cu", "Cu", "Cu", "Cu", "Cu", "Cu", "Cu", "Cu", "Cu", "Cu", "Cu", "Cu", "Cu", "Cu", "Cu", "Cu", "Cu"], "cell": [[7.587539, -2.52918, 0.0], [2.52918, 7.587539, 0.0], [0.0, 0.0, 18.470154]], "positions": [[7.245745, 2.313689, 14.922605], [2.407112, 2.229596, 14.8685], [2.237062, 4.927439, 14.716949], [9.899643, 4.944968, 14.96842], [7.474953, -0.192594, 14.932286], [8.639831, 3.588048, 16.681151], [3.539989, 3.604842, 16.671378], [6.093826, 1.043128, 16.693036], [1.063244, 1.079314, 16.738168], [8.655711, 1.090793, 16.657307], [9.884081, 4.865607, 0.011408], [7.362004, -0.182392, 0.012821], [7.379431, 2.323394, 0.019137], [2.313425, 2.350547, 0.01924], [2.303162, 4.862814, 0.014262], [1.047542, 1.083076, 1.75365], [8.646411, 1.094312, 1.833775], [8.64462, 3.590355, 1.819525], [3.542322, 3.626367, 1.824677], [6.084498, 1.051811, 1.811126], [2.331891, 2.272974, 3.587222], [2.278919, 4.912994, 3.773489], [4.838754, 2.416705, 3.527689], [7.419289, -0.185724, 3.550943], [7.280452, 2.319557, 3.560127], [8.116467, 2.223665, 12.747467], [2.504139, 3.325157, 12.765886], [9.507152, 4.225553, 12.77845], [6.514922, 0.282309, 12.812261], [0.993756, 1.178739, 12.991332], [2.259418, 5.041553, 10.975685], [4.291221, 3.521262, 11.072308], [6.276064, 2.018308, 11.054696], [8.311308, 0.449199, 11.045413], [7.776635, 4.021278, 11.036071], [6.559476, 0.226437, 9.249687], [0.984808, 1.237633, 9.249917], [8.051393, 2.240749, 9.24962], [2.507314, 3.249131, 9.251395], [9.577181, 4.289255, 9.244911], [8.318923, 0.444643, 7.441948], [2.728105, 1.485605, 7.456604], [2.260744, 5.026775, 7.515373], [4.297637, 3.515733, 7.43502], [6.291184, 2.012283, 7.44881], [2.544209, 3.296761, 5.710036], [9.520266, 4.213129, 5.718407], [6.508318, 0.289029, 5.677607], [0.992253, 1.185304, 5.495443], [8.128608, 2.207455, 5.736824], [2.207369, -0.269868, 14.927747], [7.405419, 4.819071, 14.909666], [4.823025, -0.134691, 14.730848], [4.855264, 2.387168, 15.05001], [4.874906, 4.818545, 14.948892], [3.584418, 1.04205, 16.690276], [6.082572, -1.43652, 16.676443], [3.54704, 6.101553, 16.694422], [6.110822, 3.603963, 16.749238], [6.117079, 6.141403, 16.668071], [4.823645, 2.331792, 0.04105], [4.829881, 4.876283, 0.016463], [2.315218, -0.203244, 0.016172], [7.375856, 4.874848, 0.012755], [4.833609, -0.198319, 0.019007], [6.111319, 3.614719, 1.753864], [6.118689, 6.151584, 1.831377], [3.580307, 1.057842, 1.822085], [6.074387, -1.438954, 1.820958], [3.552985, 6.115946, 1.807407], [7.391929, 4.800935, 3.5882], [4.809061, -0.146552, 3.771258], [9.897681, 4.944553, 3.532791], [4.890746, 4.875769, 3.55009], [2.222152, -0.209269, 3.559643], [3.075557, -0.308147, 12.758483], [7.593603, 5.833173, 12.784052], [4.450039, 1.726548, 12.885423], [3.969203, 5.380118, 12.828785], [6.045528, 3.726052, 13.005128], [4.787762, -0.006927, 11.001977], [6.821652, -1.540093, 11.056095], [3.762426, 7.080569, 11.043309], [5.783849, 5.507615, 11.060189], [2.741355, 1.4965, 11.054742], [4.037667, 5.286493, 9.248342], [6.034007, 3.764767, 9.25008], [3.000932, -0.286087, 9.255379], [7.560036, 5.783732, 9.25496], [4.519129, 1.759109, 9.248803], [5.790337, 5.503921, 7.441615], [7.783685, 4.015896, 7.459695], [4.788524, -0.030719, 7.513767], [6.826633, -1.541556, 7.437236], [3.764714, 7.072321, 7.449859], [7.60314, 5.825444, 5.710725], [4.462076, 1.683446, 5.713224], [3.978814, 5.34758, 5.67811], [6.049169, 3.714192, 5.494584], [3.07123, -0.323576, 5.734615]]}, "relaxed_by_dft_angstrom": {"symbols": ["Cu", "Cu", "Cu", "Cu", "Cu", "Cu", "Cu", "Cu", "Cu", "Cu", "Cu", "Cu", "Cu", "Cu", "Cu", "Cu", "Cu", "Cu", "Cu", "Cu", "Cu", "Cu", "Cu", "Cu", "Cu", "Cu", "Cu", "Cu", "Cu", "Cu", "Cu", "Cu", "Cu", "Cu", "Cu", "Cu", "Cu", "Cu", "Cu", "Cu", "Cu", "Cu", "Cu", "Cu", "Cu", "Cu", "Cu", "Cu", "Cu", "Cu", "Cu", "Cu", "Cu", "Si", "Cu", "Cu", "Cu", "Cu", "Cu", "Cu", "Cu", "Cu", "Cu", "Cu", "Cu", "Cu", "Cu", "Cu", "Cu", "Cu", "Cu", "Cu", "Cu", "Cu", "Cu", "Cu", "Cu", "Cu", "Cu", "Cu", "Cu", "Cu", "Cu", "Cu", "Cu", "Cu", "Cu", "Cu", "Cu", "Cu", "Cu", "Cu", "Cu", "Cu", "Cu", "Cu", "Cu", "Cu", "Cu", "Cu"], "cell": [[7.587539, -2.52918, 0.0], [2.52918, 7.587539, 0.0], [0.0, 0.0, 18.470154]], "positions": [[7.2611, 2.32547, 14.929593], [2.396861, 2.236913, 14.876564], [2.244644, 4.927291, 14.71782], [9.89608, 4.950511, 14.965619], [7.470685, -0.185812, 14.934301], [8.641398, 3.590713, 16.684271], [3.54257, 3.610719, 16.668464], [6.093384, 1.050102, 16.691342], [1.060064, 1.081001, 16.745358], [8.657295, 1.091102, 16.659148], [9.880839, 4.865959, 0.015899], [7.359608, -0.179841, 0.015928], [7.381371, 2.321293, 0.016615], [2.314622, 2.355611, 0.019435], [2.305976, 4.864076, 0.017764], [1.04567, 1.085574, 1.75534], [8.646525, 1.09227, 1.835937], [8.644347, 3.587511, 1.822655], [3.546346, 3.628144, 1.824058], [6.082917, 1.053307, 1.810182], [2.333007, 2.275296, 3.586933], [2.281972, 4.91006, 3.772276], [4.840407, 2.41661, 3.528712], [7.41701, -0.184023, 3.552186], [7.281246, 2.320113, 3.558874], [8.121533, 2.210814, 12.749522], [2.5117, 3.318755, 12.764132], [9.508337, 4.216618, 12.778919], [6.511896, 0.275096, 12.808669], [0.99297, 1.183894, 12.988908], [2.260557, 5.036998, 10.968733], [4.29202, 3.517781, 11.066287], [6.278766, 2.013247, 11.052897], [8.313655, 0.446202, 11.042628], [7.776221, 4.014194, 11.038059], [6.561565, 0.225382, 9.248756], [0.982964, 1.235139, 9.248076], [8.050056, 2.238935, 9.247775], [2.507735, 3.244176, 9.248634], [9.575755, 4.289903, 9.245209], [8.319258, 0.446195, 7.441425], [2.728471, 1.481907, 7.458535], [2.259709, 5.025781, 7.518139], [4.296396, 3.515919, 7.435036], [6.289912, 2.012323, 7.448598], [2.542058, 3.294198, 5.713596], [9.522674, 4.211079, 5.719614], [6.506788, 0.290057, 5.678893], [0.99228, 1.187784, 5.497164], [8.127324, 2.209348, 5.735476], [2.204559, -0.257758, 14.928929], [7.401292, 4.827825, 14.916154], [4.819998, -0.135099, 14.735589], [4.857509, 2.39778, 15.0379], [4.881368, 4.836469, 14.948731], [3.583405, 1.048313, 16.692014], [6.082015, -1.430287, 16.678998], [3.547302, 6.10611, 16.696402], [6.110109, 3.609549, 16.753086], [6.116082, 6.149025, 16.670035], [4.821506, 2.333482, 0.036768], [4.830352, 4.880486, 0.015543], [2.315296, -0.200185, 0.019836], [7.377241, 4.876708, 0.014317], [4.831772, -0.195454, 0.019769], [6.111894, 3.613376, 1.749783], [6.118111, 6.150937, 1.833546], [3.577773, 1.059763, 1.821968], [6.073771, -1.439353, 1.822795], [3.553597, 6.120244, 1.809076], [7.389419, 4.801201, 3.587563], [4.808495, -0.148273, 3.768005], [9.895947, 4.945251, 3.53534], [4.889871, 4.876143, 3.54801], [2.221179, -0.2079, 3.562515], [3.07188, -0.315458, 12.760718], [7.59007, 5.826973, 12.785878], [4.450472, 1.714252, 12.870989], [3.970622, 5.371206, 12.819433], [6.044483, 3.712874, 13.012026], [4.785489, -0.013131, 10.997242], [6.818602, -1.543087, 11.056914], [3.760776, 7.078098, 11.040458], [5.785082, 5.503262, 11.05979], [2.73998, 1.490706, 11.051587], [4.03968, 5.284544, 9.244849], [6.034363, 3.763549, 9.249102], [2.998802, -0.2912, 9.253696], [7.561985, 5.780201, 9.254217], [4.519333, 1.757471, 9.2472], [5.793468, 5.503759, 7.440568], [7.784368, 4.01556, 7.46008], [4.78885, -0.032016, 7.515863], [6.826884, -1.540636, 7.435886], [3.763897, 7.069608, 7.448865], [7.605538, 5.823916, 5.710217], [4.460512, 1.683841, 5.712223], [3.980589, 5.344383, 5.678491], [6.047523, 3.714927, 5.495051], [3.072209, -0.32411, 5.735001]]}}, {"cell": "Σ5(100) twist boundary with one Si", "site": "in place of one Cu, 0.0 Å from site 3, with like sites only 2.49 Å apart, 12 neighbours at 2.44–2.64 Å and the next at 3.55", "energy_from_the_grain_eV": -0.085, "k_mesh": [4, 4, 2], "energy_eV": -657124.7427168448, "stress_GPa": [[1.9366, 0.0109, -0.0458], [0.0109, 1.9522, -0.0041], [-0.0458, -0.0041, 0.1375]], "total_site_moment_bohr_magnetons": 0.0, "start_made_by": "relaxation in the learned potential PET-OMat", "start_angstrom": {"symbols": ["Cu", "Cu", "Cu", "Cu", "Cu", "Cu", "Cu", "Cu", "Cu", "Cu", "Cu", "Cu", "Cu", "Cu", "Cu", "Cu", "Cu", "Cu", "Cu", "Cu", "Cu", "Cu", "Cu", "Cu", "Cu", "Cu", "Cu", "Cu", "Cu", "Cu", "Cu", "Cu", "Cu", "Cu", "Cu", "Cu", "Cu", "Cu", "Cu", "Cu", "Cu", "Cu", "Cu", "Cu", "Cu", "Cu", "Cu", "Cu", "Cu", "Cu", "Cu", "Cu", "Cu", "Cu", "Cu", "Si", "Cu", "Cu", "Cu", "Cu", "Cu", "Cu", "Cu", "Cu", "Cu", "Cu", "Cu", "Cu", "Cu", "Cu", "Cu", "Cu", "Cu", "Cu", "Cu", "Cu", "Cu", "Cu", "Cu", "Cu", "Cu", "Cu", "Cu", "Cu", "Cu", "Cu", "Cu", "Cu", "Cu", "Cu", "Cu", "Cu", "Cu", "Cu", "Cu", "Cu", "Cu", "Cu", "Cu", "Cu"], "cell": [[7.587539, -2.52918, 0.0], [2.52918, 7.587539, 0.0], [0.0, 0.0, 18.470154]], "positions": [[7.263577, 2.411709, 14.945388], [2.307127, 2.337951, 14.962816], [2.275308, 4.943815, 14.722014], [9.858066, 5.020803, 14.938135], [7.420193, -0.093707, 14.939511], [8.621341, 3.670946, 16.681942], [3.524193, 3.700729, 16.684351], [6.035788, 1.131835, 16.673616], [1.020691, 1.156843, 16.75181], [8.601585, 1.190391, 16.683972], [9.856588, 4.942017, 0.020064], [7.328258, -0.094221, 0.016405], [7.340934, 2.413327, 0.018089], [2.295173, 2.426111, 0.012739], [2.275868, 4.950609, 0.019729], [1.01227, 1.160029, 1.751399], [8.621007, 1.176555, 1.819182], [8.620242, 3.669449, 1.821326], [3.52469, 3.706903, 1.820623], [6.054673, 1.139407, 1.821782], [2.285816, 2.35509, 3.555754], [2.278309, 4.952412, 3.777708], [4.796097, 2.500123, 3.560161], [7.407079, -0.094, 3.55479], [7.264584, 2.411893, 3.553739], [8.141947, 2.109339, 12.787695], [2.575714, 3.223296, 12.795746], [9.554473, 4.135236, 12.786197], [6.522535, 0.191247, 12.786153], [1.013558, 1.151968, 13.01361], [2.274616, 4.943767, 10.983762], [4.321494, 3.430533, 11.055574], [6.319413, 1.936926, 11.052534], [8.347045, 0.365751, 11.055067], [7.811771, 3.930669, 11.054528], [6.587887, 0.144744, 9.250249], [1.009916, 1.151177, 9.250371], [8.078823, 2.158843, 9.250079], [2.531552, 3.160729, 9.250167], [9.604404, 4.199939, 9.25047], [8.347583, 0.366508, 7.446765], [2.754375, 1.400588, 7.44621], [2.27499, 4.945876, 7.516773], [4.324924, 3.4296, 7.446513], [6.319241, 1.937262, 7.445126], [2.58033, 3.226174, 5.714325], [9.558888, 4.136676, 5.710177], [6.524219, 0.192691, 5.712623], [1.01123, 1.154345, 5.488947], [8.144392, 2.110318, 5.710811], [2.210988, -0.11945, 14.951832], [7.353243, 4.876373, 14.94023], [4.813198, -0.11316, 14.715083], [4.797535, 2.487236, 14.951918], [4.883525, 4.960632, 14.943622], [3.564065, 1.138272, 16.671197], [6.074505, -1.370148, 16.682202], [3.512081, 6.179399, 16.677868], [6.087901, 3.708184, 16.752193], [6.098214, 6.258277, 16.673201], [4.793508, 2.41292, 0.007677], [4.800627, 4.967213, 0.014387], [2.289025, -0.112845, 0.011068], [7.350135, 4.965122, 0.020847], [4.802373, -0.098687, 0.009349], [6.067759, 3.686041, 1.748645], [6.086956, 6.238356, 1.821116], [3.565166, 1.140806, 1.842373], [6.046801, -1.348614, 1.819085], [3.526046, 6.20134, 1.820051], [7.344739, 4.878982, 3.55247], [4.806923, -0.10834, 3.781204], [9.848347, 5.026356, 3.554062], [4.878448, 4.967448, 3.555157], [2.201047, -0.115428, 3.558316], [3.081604, -0.422046, 12.785975], [7.637675, 5.757422, 12.784478], [4.498693, 1.608347, 12.783294], [3.991965, 5.248495, 12.789396], [6.066739, 3.678747, 13.012924], [4.802003, -0.112967, 10.982602], [6.854008, -1.628315, 11.052664], [3.788748, 6.993997, 11.054898], [5.817097, 5.422148, 11.052794], [2.752333, 1.402077, 11.054653], [4.058474, 5.202464, 9.250008], [6.068427, 3.67978, 9.250005], [3.018919, -0.371005, 9.250765], [7.590656, 5.690267, 9.250512], [4.546131, 1.67134, 9.251168], [5.81934, 5.42389, 7.446963], [7.813739, 3.930852, 7.445331], [4.803669, -0.112602, 7.51707], [6.854383, -1.627996, 7.445904], [3.789802, 6.994866, 7.445448], [7.640412, 5.755598, 5.711805], [4.497988, 1.606399, 5.711719], [3.994872, 5.248184, 5.713469], [6.071409, 3.683631, 5.489663], [3.08482, -0.421542, 5.711763]]}, "relaxed_by_dft_angstrom": {"symbols": ["Cu", "Cu", "Cu", "Cu", "Cu", "Cu", "Cu", "Cu", "Cu", "Cu", "Cu", "Cu", "Cu", "Cu", "Cu", "Cu", "Cu", "Cu", "Cu", "Cu", "Cu", "Cu", "Cu", "Cu", "Cu", "Cu", "Cu", "Cu", "Cu", "Cu", "Cu", "Cu", "Cu", "Cu", "Cu", "Cu", "Cu", "Cu", "Cu", "Cu", "Cu", "Cu", "Cu", "Cu", "Cu", "Cu", "Cu", "Cu", "Cu", "Cu", "Cu", "Cu", "Cu", "Cu", "Cu", "Si", "Cu", "Cu", "Cu", "Cu", "Cu", "Cu", "Cu", "Cu", "Cu", "Cu", "Cu", "Cu", "Cu", "Cu", "Cu", "Cu", "Cu", "Cu", "Cu", "Cu", "Cu", "Cu", "Cu", "Cu", "Cu", "Cu", "Cu", "Cu", "Cu", "Cu", "Cu", "Cu", "Cu", "Cu", "Cu", "Cu", "Cu", "Cu", "Cu", "Cu", "Cu", "Cu", "Cu", "Cu"], "cell": [[7.587539, -2.52918, 0.0], [2.52918, 7.587539, 0.0], [0.0, 0.0, 18.470154]], "positions": [[7.263577, 2.411709, 14.945388], [2.307127, 2.337951, 14.962816], [2.275308, 4.943815, 14.722014], [9.858066, 5.020803, 14.938135], [7.420193, -0.093707, 14.939511], [8.621341, 3.670946, 16.681942], [3.524193, 3.700729, 16.684351], [6.035788, 1.131835, 16.673616], [1.020691, 1.156843, 16.75181], [8.601585, 1.190391, 16.683972], [9.856588, 4.942017, 0.020064], [7.328258, -0.094221, 0.016405], [7.340934, 2.413327, 0.018089], [2.295173, 2.426111, 0.012739], [2.275868, 4.950609, 0.019729], [1.01227, 1.160029, 1.751399], [8.621007, 1.176555, 1.819182], [8.620242, 3.669449, 1.821326], [3.52469, 3.706903, 1.820623], [6.054673, 1.139407, 1.821782], [2.285816, 2.35509, 3.555754], [2.278309, 4.952412, 3.777708], [4.796097, 2.500123, 3.560161], [7.407079, -0.094, 3.55479], [7.264584, 2.411893, 3.553739], [8.141947, 2.109339, 12.787695], [2.575714, 3.223296, 12.795746], [9.554473, 4.135236, 12.786197], [6.522535, 0.191247, 12.786153], [1.013558, 1.151968, 13.01361], [2.274616, 4.943767, 10.983762], [4.321494, 3.430533, 11.055574], [6.319413, 1.936926, 11.052534], [8.347045, 0.365751, 11.055067], [7.811771, 3.930669, 11.054528], [6.587887, 0.144744, 9.250249], [1.009916, 1.151177, 9.250371], [8.078823, 2.158843, 9.250079], [2.531552, 3.160729, 9.250167], [9.604404, 4.199939, 9.25047], [8.347583, 0.366508, 7.446765], [2.754375, 1.400588, 7.44621], [2.27499, 4.945876, 7.516773], [4.324924, 3.4296, 7.446513], [6.319241, 1.937262, 7.445126], [2.58033, 3.226174, 5.714325], [9.558888, 4.136676, 5.710177], [6.524219, 0.192691, 5.712623], [1.01123, 1.154345, 5.488947], [8.144392, 2.110318, 5.710811], [2.210988, -0.11945, 14.951832], [7.353243, 4.876373, 14.94023], [4.813198, -0.11316, 14.715083], [4.797535, 2.487236, 14.951918], [4.883525, 4.960632, 14.943622], [3.564065, 1.138272, 16.671197], [6.074505, -1.370148, 16.682202], [3.512081, 6.179399, 16.677868], [6.087901, 3.708184, 16.752193], [6.098214, 6.258277, 16.673201], [4.793508, 2.41292, 0.007677], [4.800627, 4.967213, 0.014387], [2.289025, -0.112845, 0.011068], [7.350135, 4.965122, 0.020847], [4.802373, -0.098687, 0.009349], [6.067759, 3.686041, 1.748645], [6.086956, 6.238356, 1.821116], [3.565166, 1.140806, 1.842373], [6.046801, -1.348614, 1.819085], [3.526046, 6.20134, 1.820051], [7.344739, 4.878982, 3.55247], [4.806923, -0.10834, 3.781204], [9.848347, 5.026356, 3.554062], [4.878448, 4.967448, 3.555157], [2.201047, -0.115428, 3.558316], [3.081604, -0.422046, 12.785975], [7.637675, 5.757422, 12.784478], [4.498693, 1.608347, 12.783294], [3.991965, 5.248495, 12.789396], [6.066739, 3.678747, 13.012924], [4.802003, -0.112967, 10.982602], [6.854008, -1.628315, 11.052664], [3.788748, 6.993997, 11.054898], [5.817097, 5.422148, 11.052794], [2.752333, 1.402077, 11.054653], [4.058474, 5.202464, 9.250008], [6.068427, 3.67978, 9.250005], [3.018919, -0.371005, 9.250765], [7.590656, 5.690267, 9.250512], [4.546131, 1.67134, 9.251168], [5.81934, 5.42389, 7.446963], [7.813739, 3.930852, 7.445331], [4.803669, -0.112602, 7.51707], [6.854383, -1.627996, 7.445904], [3.789802, 6.994866, 7.445448], [7.640412, 5.755598, 5.711805], [4.497988, 1.606399, 5.711719], [3.994872, 5.248184, 5.713469], [6.071409, 3.683631, 5.489663], [3.08482, -0.421542, 5.711763]]}}, {"cell": "Σ5(100) twist boundary with one Si", "site": "interstitial, with the grains slid, 9 neighbours at 2.24–2.44 Å and the next at 3.17", "energy_from_the_grain_eV": 0.034, "k_mesh": [4, 4, 2], "energy_eV": -663755.8280209793, "stress_GPa": [[-0.1667, -0.0954, -0.3888], [-0.0954, -0.1111, 0.1895], [-0.3888, 0.1895, -0.9081]], "total_site_moment_bohr_magnetons": 0.0, "start_made_by": "relaxation in the learned potential PET-OMat", "start_angstrom": {"symbols": ["Cu", "Cu", "Cu", "Cu", "Cu", "Cu", "Cu", "Cu", "Cu", "Cu", "Cu", "Cu", "Cu", "Cu", "Cu", "Cu", "Cu", "Cu", "Cu", "Cu", "Cu", "Cu", "Cu", "Cu", "Cu", "Cu", "Cu", "Cu", "Cu", "Cu", "Cu", "Cu", "Cu", "Cu", "Cu", "Cu", "Cu", "Cu", "Cu", "Cu", "Cu", "Cu", "Cu", "Cu", "Cu", "Cu", "Cu", "Cu", "Cu", "Cu", "Cu", "Cu", "Cu", "Cu", "Cu", "Cu", "Cu", "Cu", "Cu", "Cu", "Cu", "Cu", "Cu", "Cu", "Cu", "Cu", "Cu", "Cu", "Cu", "Cu", "Cu", "Cu", "Cu", "Cu", "Cu", "Cu", "Cu", "Cu", "Cu", "Cu", "Cu", "Cu", "Cu", "Cu", "Cu", "Cu", "Cu", "Cu", "Cu", "Cu", "Cu", "Cu", "Cu", "Cu", "Cu", "Cu", "Cu", "Cu", "Cu", "Cu", "Si"], "cell": [[7.587539, -2.52918, 0.0], [2.52918, 7.587539, 0.0], [0.0, 0.0, 18.470154]], "positions": [[6.988523, 2.171911, 14.771012], [1.999294, 2.19623, 14.963258], [2.08572, 4.785418, 14.792505], [9.551103, 4.788537, 14.98598], [7.111333, -0.353165, 14.97031], [8.337552, 3.426744, 16.694495], [3.24905, 3.483411, 16.720607], [5.816775, 0.958668, 16.708176], [0.752106, 0.931797, 16.740217], [8.332728, 0.971496, 16.663796], [9.580509, 4.723869, 0.027481], [7.073991, -0.301014, 0.024274], [7.069758, 2.199941, 0.023139], [1.995334, 2.213671, 0.0183], [1.988775, 4.737876, 0.025102], [0.750939, 0.933944, 1.777017], [8.308944, 0.973655, 1.844828], [8.303558, 3.44774, 1.819726], [3.239846, 3.496522, 1.763207], [5.79493, 0.951268, 1.807212], [2.001446, 2.238076, 3.533379], [2.055148, 4.810188, 3.645593], [4.452083, 2.249447, 3.490975], [7.093807, -0.390502, 3.538401], [6.953703, 2.172464, 3.711839], [8.398002, 2.31751, 12.732129], [2.695983, 3.17552, 12.861715], [9.8689, 4.217262, 12.715799], [6.768153, 0.542592, 12.781912], [0.835478, 1.316132, 13.002244], [2.485879, 5.085178, 10.892866], [4.566651, 3.647813, 10.891052], [6.630436, 2.147607, 10.908598], [8.585416, 0.538721, 11.000153], [8.108054, 4.165107, 10.9794], [6.839963, 0.331431, 9.200371], [1.268481, 1.347119, 9.20575], [8.354984, 2.362995, 9.160107], [2.781217, 3.364043, 9.159305], [9.874489, 4.403466, 9.212942], [8.639594, 0.57337, 7.377761], [3.036923, 1.614875, 7.39469], [2.555282, 5.129403, 7.442945], [4.568262, 3.643888, 7.424707], [6.59367, 2.141562, 7.455533], [2.902973, 3.380536, 5.521851], [9.914762, 4.312514, 5.712479], [6.846166, 0.420207, 5.702608], [1.185778, 1.307542, 5.570242], [8.363396, 2.386638, 5.687261], [1.856264, -0.381293, 14.847275], [7.136722, 4.68656, 15.012341], [4.659929, -0.232278, 14.900112], [4.457593, 2.217364, 14.954899], [4.586119, 4.641542, 14.960429], [3.260797, 0.920863, 16.700741], [5.795313, -1.566984, 16.76014], [3.25576, 5.985747, 16.702352], [5.811458, 3.43613, 16.723197], [5.793331, 6.01297, 16.690671], [4.521479, 2.201526, 0.022706], [4.533555, 4.742381, 0.012729], [2.001526, -0.333785, 0.013864], [7.05143, 4.732682, 0.011404], [4.515134, -0.308453, 0.015165], [5.807826, 3.462826, 1.776878], [5.774995, 6.027281, 1.827888], [3.243894, 0.917027, 1.814639], [5.765178, -1.55873, 1.751942], [3.265314, 6.005359, 1.808194], [7.054904, 4.769248, 3.52699], [4.581045, -0.255505, 3.631319], [9.507299, 4.786197, 3.486987], [4.566975, 4.664865, 3.540751], [1.894, -0.361061, 3.704035], [3.149126, 0.645485, 13.087325], [8.204194, 5.938373, 13.019394], [4.940995, 2.065178, 12.655114], [4.036059, 5.173171, 12.700534], [6.458829, 3.856199, 12.814884], [5.028564, 0.105212, 11.068165], [7.062264, -1.418822, 10.986974], [4.087323, 7.22329, 11.08897], [6.082257, 5.693762, 11.108266], [3.039617, 1.65644, 10.925919], [4.329181, 5.444217, 9.219866], [6.346587, 3.93448, 9.195989], [3.30356, -0.16386, 9.230831], [7.83151, 5.927641, 9.23344], [4.824025, 1.84659, 9.183148], [6.112597, 5.65596, 7.388446], [8.093451, 4.169726, 7.398754], [5.075543, 0.052755, 7.435191], [7.086544, -1.429738, 7.419234], [4.071123, 7.199861, 7.45436], [7.962141, 5.908283, 5.509578], [4.857788, 1.791184, 5.720036], [4.321965, 5.480303, 5.703289], [6.250963, 3.845968, 5.576057], [3.307713, -0.141841, 5.670982], [5.942014, 6.016938, 13.504235]]}, "relaxed_by_dft_angstrom": {"symbols": ["Cu", "Cu", "Cu", "Cu", "Cu", "Cu", "Cu", "Cu", "Cu", "Cu", "Cu", "Cu", "Cu", "Cu", "Cu", "Cu", "Cu", "Cu", "Cu", "Cu", "Cu", "Cu", "Cu", "Cu", "Cu", "Cu", "Cu", "Cu", "Cu", "Cu", "Cu", "Cu", "Cu", "Cu", "Cu", "Cu", "Cu", "Cu", "Cu", "Cu", "Cu", "Cu", "Cu", "Cu", "Cu", "Cu", "Cu", "Cu", "Cu", "Cu", "Cu", "Cu", "Cu", "Cu", "Cu", "Cu", "Cu", "Cu", "Cu", "Cu", "Cu", "Cu", "Cu", "Cu", "Cu", "Cu", "Cu", "Cu", "Cu", "Cu", "Cu", "Cu", "Cu", "Cu", "Cu", "Cu", "Cu", "Cu", "Cu", "Cu", "Cu", "Cu", "Cu", "Cu", "Cu", "Cu", "Cu", "Cu", "Cu", "Cu", "Cu", "Cu", "Cu", "Cu", "Cu", "Cu", "Cu", "Cu", "Cu", "Cu", "Si"], "cell": [[7.587539, -2.52918, 0.0], [2.52918, 7.587539, 0.0], [0.0, 0.0, 18.470154]], "positions": [[6.99149, 2.166616, 14.773045], [2.007128, 2.202533, 14.965807], [2.073652, 4.787168, 14.795841], [9.555482, 4.791506, 14.986317], [7.115941, -0.357409, 14.969925], [8.335519, 3.427609, 16.697594], [3.25007, 3.485238, 16.727028], [5.821317, 0.957371, 16.712041], [0.753965, 0.936478, 16.74722], [8.335385, 0.973255, 16.663494], [9.581204, 4.721787, 0.027627], [7.077403, -0.300022, 0.026092], [7.070942, 2.197829, 0.027473], [1.997341, 2.215845, 0.022331], [1.986443, 4.738789, 0.030339], [0.752239, 0.930224, 1.774944], [8.310732, 0.970497, 1.847899], [8.302188, 3.448888, 1.819374], [3.244588, 3.4972, 1.762129], [5.795282, 0.946886, 1.807695], [2.00483, 2.234945, 3.529291], [2.052499, 4.806295, 3.642725], [4.455192, 2.245042, 3.488978], [7.093894, -0.395632, 3.540006], [6.95971, 2.173115, 3.709317], [8.397318, 2.325067, 12.727458], [2.687059, 3.176309, 12.855469], [9.870783, 4.221395, 12.716764], [6.766823, 0.547514, 12.782111], [0.832621, 1.322406, 13.003044], [2.483265, 5.085314, 10.884719], [4.564213, 3.645563, 10.889536], [6.630957, 2.148889, 10.902585], [8.581565, 0.53995, 10.99879], [8.109293, 4.166177, 10.981369], [6.838945, 0.32909, 9.200838], [1.2671, 1.347466, 9.204556], [8.354518, 2.363603, 9.15623], [2.778262, 3.360449, 9.157108], [9.875002, 4.405896, 9.214568], [8.634406, 0.57437, 7.379365], [3.036129, 1.612275, 7.393056], [2.55905, 5.132124, 7.444567], [4.568406, 3.642134, 7.425464], [6.58967, 2.141736, 7.457288], [2.895057, 3.380115, 5.525525], [9.917798, 4.314034, 5.708592], [6.843506, 0.423462, 5.699545], [1.18875, 1.311452, 5.570266], [8.365712, 2.38681, 5.691211], [1.862629, -0.365603, 14.870914], [7.140377, 4.682223, 15.009171], [4.666288, -0.233526, 14.909444], [4.463239, 2.217125, 14.956036], [4.578064, 4.641048, 14.960147], [3.263017, 0.924201, 16.700503], [5.798531, -1.569314, 16.76119], [3.252785, 5.985696, 16.703021], [5.812003, 3.435325, 16.722161], [5.796827, 6.010423, 16.676459], [4.523121, 2.198118, 0.021903], [4.535466, 4.746005, 0.009061], [2.005877, -0.336149, 0.009579], [7.049226, 4.731278, 0.008829], [4.514984, -0.311629, 0.011285], [5.805508, 3.460858, 1.772925], [5.776727, 6.02433, 1.829022], [3.244737, 0.916428, 1.810445], [5.766631, -1.560516, 1.747655], [3.266852, 6.003926, 1.806618], [7.05558, 4.765759, 3.522851], [4.575595, -0.261646, 3.628029], [9.508674, 4.784263, 3.485143], [4.567914, 4.660988, 3.543591], [1.900315, -0.362476, 3.703419], [3.148744, 0.662238, 13.106263], [8.20125, 5.934678, 13.020505], [4.941243, 2.068735, 12.65385], [4.02567, 5.168006, 12.696298], [6.452645, 3.859114, 12.809165], [5.025366, 0.102486, 11.069007], [7.06124, -1.417993, 10.990576], [4.089769, 7.218741, 11.086438], [6.082291, 5.687216, 11.103788], [3.035015, 1.654241, 10.930837], [4.331823, 5.441153, 9.218872], [6.348556, 3.935877, 9.19504], [3.301503, -0.164218, 9.22863], [7.830948, 5.928331, 9.231947], [4.818792, 1.843837, 9.186235], [6.112998, 5.657693, 7.38402], [8.098316, 4.168664, 7.399698], [5.077053, 0.055628, 7.434894], [7.084776, -1.429463, 7.414404], [4.068566, 7.199683, 7.453287], [7.956427, 5.907316, 5.509269], [4.856422, 1.794652, 5.718716], [4.321908, 5.479239, 5.703092], [6.258216, 3.848256, 5.57874], [3.309335, -0.141437, 5.673826], [5.929134, 6.024993, 13.510531]]}}], "run_times": ["r²SCAN equation of state in the DFT code (1 atoms): 16 s on 16 vCPUs (Intel Xeon).", "vibrations with the learned potential PET-OMat (108 atoms): 66 s on 16 vCPUs (Intel Xeon).", "search for sites, and vibrations, with the learned potential PET-OMat, 4 runs (88 to 108 atoms): 146 to 219 s each on 16 vCPUs (AMD EPYC, Intel Xeon).", "r²SCAN relaxation, 14 runs (88 to 108 atoms): 35 to 793 s each on 16 vCPUs (AMD EPYC, Intel Xeon).", "search for the boundary's structure with the learned potential PET-OMat, 3 runs (88 to 100 atoms): 44 to 54 s each on 16 vCPUs (Intel Xeon)."]}